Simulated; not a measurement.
{"material": "F in Au at 600 K", "family": "solutes at the grain boundaries of liners, plugs and other chip metals", "design": {"metal": "Au", "solute": "F", "kelvin": 600}, "subject": "A solute's segregation to high-angle grain boundaries of a metal", "method": "The DFT code: r²SCAN with PAW at 420 eV and Gaussian smearing of 0.2 eV, extrapolated to none, with spin where the host is Co, and a starting spin on solutes that may keep one. One solute lies in a crystal of 96 to 128 atoms, or at one of three high-angle boundaries in a periodic bicrystal of 80 to 112. The learned potential PET-OMat (or PET-MAD, for Ti, and for O and F in Co, Mo and W) picks up to four sites at each, and DFT relaxes them. The boundaries' widths, the harmonic vibrations and the thermal expansion come from such a potential. White and Coghlan's isotherm combines the sites. Each energy is corrected, from DFT's stress, for the strain that the cell would release if the grain could swell or the boundary widen. The boundary's stiffness is the potential's.", "check_against_measurements": {"summary": "No usable free energy of one solute was found measured in any of these metals, so the checks are on others. On fourteen pairs in Cu, Ni, Al, Pt and Nb, the change between two solutes was 0.28 eV off, against 0.46 for predicting no change, and on ten in Fe it was 0.55 against 0.35, mostly since P and S were 1.1 and 0.7 eV too strong, with nearly every large change in the right direction. The measured values were about 0.6 of ours, so the error grows with the strength. Four pairs in hcp metals were checked, which is too few for a verdict. Ca and Y in Mg (−0.37 and −0.25 eV) were near the −0.32 and −0.27 that we derived from single boundaries' profiles (Mouhib 2024, whose own value from the peak is about −0.16, and Robson 2016). Co and Cr in Zr were too strong by 1.2 and 0.5 eV, against tracer diffusion's −0.07 and 0 (Corvalán Moya 2007), and the cause is unchecked. In an as-grown Ru film, which needn't be at equilibrium, one impurity that segregates in our calculation wasn't enriched at the boundaries (Wang and co-workers). Nothing checks the deepest site or the added volume, and the clean boundaries' energies, which the reports print, failed a check against hot metals, by threefold in W and Mo.", "properties": {"free energy of segregation to the boundaries": {"bar": "unchecked", "least_change_taken_as_resolved": "0.7 eV"}}, "failed": {"a clean boundary's energy": "an error in a change of 0.60 in the logarithm, against a bar of 0.30 and 0.50 for predicting no change"}}, "limits": "Three ordered boundaries stand for a polycrystal's. The sites fill independently, so solutes neither attract nor repel one another, beyond their own images 5 to 10 Å away. Whether the solute would dissolve or precipitate isn't tested. A site is set aside if the boundary rebuilds around it and stays so without the solute. In the small cell one grain can slide about 1 Å towards a solute. Such sites are kept, and their number is rough. A solute with no preference comes out near −0.05 eV, since the sites that are counted can make several monolayers. The boundaries in Ti, hcp Co and Au include twins or other boundaries of low energy, since some that are more general rebuild in the potential. r²SCAN in the DFT code gives hcp Co a fault of −75 mJ/m², against a measured 27 (Korner 1983), and magnetises Pd, which is held nonmagnetic here. The causes are unchecked. A solute with spin starts from one state in each cell, and no lower one is sought. In test cells of non-magnetic metals, of which only Cu's had a grain boundary, other starts lowered none by more than 0.13 eV, except Co in Au (0.7 eV). At the twist boundaries of Ti and hcp Co, the k-mesh lacks some of the cell's symmetry along its long axis, which the DFT code may warn of. The effect wasn't measured.", "values": [{"property": "volume that one dissolved atom adds", "value": -5.256, "unit": "Å³"}, {"property": "free energy of segregation to the boundaries", "value": -0.317, "unit": "eV"}, {"property": "segregation energy at the deepest site that was calculated", "value": -0.202, "unit": "eV"}], "free_energy_of_segregation_eV_by_kelvin": {"400": -0.241, "500": -0.278, "600": -0.317, "700": -0.356, "800": -0.396, "900": -0.436}, "report": "Au is fcc here, with a = 4.124 Å and a bulk modulus of 153 GPa.\nIn the grain, F (in place of one Au, 12 neighbours at 2.89 Å and the next at 4.10) changes the volume by -5.26 Å³, or -30% of one Au atom's. The learned potential PET-OMat relaxed that cell, and r²SCAN's forces on it were too small to ask for a further step.\nThe energy to move one F from the grain to each site, without vibrations, so that a negative one attracts it. The learned potential PET-OMat picked and first relaxed these sites, and r²SCAN in the DFT code relaxed them further wherever its forces asked for that. A site's number names a place in that clean boundary, and is the same for every solute in this metal. Its count can take in other sites that are nearly alike.\n  Σ9(221) tilt, clean 0.28 J/m² at 0 K:\n    -0.20 eV, counted as 7.8 sites/nm² (in place of one Au, 0.8 Å from site 3, with like sites only 2.92 Å apart, 1 neighbour at 2.27 Å and the next at 2.66)\n    -0.06 eV, counted as 7.8 sites/nm² (in place of one Au, 1.0 Å from site 5, with like sites only 2.92 Å apart, 4 neighbours at 2.44–2.70 Å and the next at 3.05)\n    -0.05 eV, counted as 7.8 sites/nm² (interstitial, with like sites only 2.91 Å apart, 8 neighbours at 2.36–2.72 Å and the next at 3.56)\n    -0.04 eV, counted as 3.9 sites/nm² (in place of one Au, 0.2 Å from site 10, with like sites only 2.92 Å apart, 12 neighbours at 2.69–3.07 Å and the next at 3.96)\n  Σ11(113) tilt, clean 0.12 J/m² at 0 K:\n    -0.12 eV, counted as 7.1 sites/nm² (in place of one Au, 0.6 Å from site 1, with like sites only 2.75 Å apart, 11 neighbours at 2.29–3.27 Å and the next at 3.71)\n    -0.02 eV, counted as 7.1 sites/nm² (in place of one Au, 0.1 Å from site 4, with like sites only 2.86 Å apart, 12 neighbours at 2.81–2.97 Å and the next at 4.06)\n    +0.08 eV, counted as 14.2 sites/nm² (in place of one Au, 0.0 Å from site 2, with like sites only 2.92 Å apart, 12 neighbours at 2.78–2.95 Å and the next at 4.06)\n  Σ5(100) twist, clean 0.32 J/m² at 0 K:\n    -0.11 eV, counted as 18.8 sites/nm² (in place of one Au, 0.4 Å from site 1, with like sites only 2.70 Å apart, 1 neighbour at 2.27 Å and the next at 2.72)\n    -0.11 eV, counted as 4.7 sites/nm² (in place of one Au, with the grains slid, 4 neighbours at 2.20–2.72 Å and the next at 3.17)\n    -0.07 eV, counted as 14.1 sites/nm² (interstitial, 4 neighbours at 2.31–2.42 Å and the next at 2.93)\n    +0.04 eV, counted as 18.8 sites/nm² (in place of one Au, 0.1 Å from site 3, 12 neighbours at 2.67–3.05 Å and the next at 3.92)\n    Sites set aside, since the metal stayed rebuilt in the potential once the solute was gone: 2.\nTo the three boundaries together, at 600 K and a quarter of a monolayer, the free energy of segregation is -0.32 eV. It would be -0.15 without the vibrations and thermal expansion, which are the learned potential's, on the structures that it relaxed.", "cells": [{"cell": "clean grain", "dft_version": "0.2.0", "k_mesh": [6, 6, 6], "energy_eV": -1421658.4147126144, "stress_GPa": [[-0.0061, 0.0, 0.0], [0.0, -0.0061, 0.0], [0.0, 0.0, -0.0061]], "total_site_moment_bohr_magnetons": 0.0, "start_made_by": "the ideal lattice", "start_angstrom": {"symbols": ["Au", "Au", "Au", "Au", "Au", "Au", "Au", "Au", "Au", "Au", "Au", "Au", "Au", "Au", "Au", "Au", "Au", "Au", "Au", "Au", "Au", "Au", "Au", "Au", "Au", "Au", "Au", "Au", "Au", "Au", "Au", "Au", "Au", "Au", "Au", "Au", "Au", "Au", "Au", "Au", "Au", "Au", "Au", "Au", "Au", "Au", "Au", "Au", "Au", "Au", "Au", "Au", "Au", "Au", "Au", "Au", "Au", "Au", "Au", "Au", "Au", "Au", "Au", "Au", "Au", "Au", "Au", "Au", "Au", "Au", "Au", "Au", "Au", "Au", "Au", "Au", "Au", "Au", "Au", "Au", "Au", "Au", "Au", "Au", "Au", "Au", "Au", "Au", "Au", "Au", "Au", "Au", "Au", "Au", "Au", "Au", "Au", "Au", "Au", "Au", "Au", "Au", "Au", "Au", "Au", "Au", "Au", "Au"], "cell": [[12.3729, 0.0, 0.0], [0.0, 12.3729, 0.0], [0.0, 0.0, 12.3729]], "positions": [[0.0, 0.0, 0.0], [0.0, 2.06215, 2.06215], [2.06215, 0.0, 2.06215], [2.06215, 2.06215, 0.0], [0.0, 0.0, 4.1243], [0.0, 2.06215, 6.18645], [2.06215, 0.0, 6.18645], [2.06215, 2.06215, 4.1243], [0.0, 0.0, 8.2486], [0.0, 2.06215, 10.31075], [2.06215, 0.0, 10.31075], [2.06215, 2.06215, 8.2486], [0.0, 4.1243, 0.0], [0.0, 6.18645, 2.06215], [2.06215, 4.1243, 2.06215], [2.06215, 6.18645, 0.0], [0.0, 4.1243, 4.1243], [0.0, 6.18645, 6.18645], [2.06215, 4.1243, 6.18645], [2.06215, 6.18645, 4.1243], [0.0, 4.1243, 8.2486], [0.0, 6.18645, 10.31075], [2.06215, 4.1243, 10.31075], [2.06215, 6.18645, 8.2486], [0.0, 8.2486, 0.0], [0.0, 10.31075, 2.06215], [2.06215, 8.2486, 2.06215], [2.06215, 10.31075, 0.0], [0.0, 8.2486, 4.1243], [0.0, 10.31075, 6.18645], [2.06215, 8.2486, 6.18645], [2.06215, 10.31075, 4.1243], [0.0, 8.2486, 8.2486], [0.0, 10.31075, 10.31075], [2.06215, 8.2486, 10.31075], [2.06215, 10.31075, 8.2486], [4.1243, 0.0, 0.0], [4.1243, 2.06215, 2.06215], [6.18645, 0.0, 2.06215], [6.18645, 2.06215, 0.0], [4.1243, 0.0, 4.1243], [4.1243, 2.06215, 6.18645], [6.18645, 0.0, 6.18645], [6.18645, 2.06215, 4.1243], [4.1243, 0.0, 8.2486], [4.1243, 2.06215, 10.31075], [6.18645, 0.0, 10.31075], [6.18645, 2.06215, 8.2486], [4.1243, 4.1243, 0.0], [4.1243, 6.18645, 2.06215], [6.18645, 4.1243, 2.06215], [6.18645, 6.18645, 0.0], [4.1243, 4.1243, 4.1243], [4.1243, 6.18645, 6.18645], [6.18645, 4.1243, 6.18645], [6.18645, 6.18645, 4.1243], [4.1243, 4.1243, 8.2486], [4.1243, 6.18645, 10.31075], [6.18645, 4.1243, 10.31075], [6.18645, 6.18645, 8.2486], [4.1243, 8.2486, 0.0], [4.1243, 10.31075, 2.06215], [6.18645, 8.2486, 2.06215], [6.18645, 10.31075, 0.0], [4.1243, 8.2486, 4.1243], [4.1243, 10.31075, 6.18645], [6.18645, 8.2486, 6.18645], [6.18645, 10.31075, 4.1243], [4.1243, 8.2486, 8.2486], [4.1243, 10.31075, 10.31075], [6.18645, 8.2486, 10.31075], [6.18645, 10.31075, 8.2486], [8.2486, 0.0, 0.0], [8.2486, 2.06215, 2.06215], [10.31075, 0.0, 2.06215], [10.31075, 2.06215, 0.0], [8.2486, 0.0, 4.1243], [8.2486, 2.06215, 6.18645], [10.31075, 0.0, 6.18645], [10.31075, 2.06215, 4.1243], [8.2486, 0.0, 8.2486], [8.2486, 2.06215, 10.31075], [10.31075, 0.0, 10.31075], [10.31075, 2.06215, 8.2486], [8.2486, 4.1243, 0.0], [8.2486, 6.18645, 2.06215], [10.31075, 4.1243, 2.06215], [10.31075, 6.18645, 0.0], [8.2486, 4.1243, 4.1243], [8.2486, 6.18645, 6.18645], [10.31075, 4.1243, 6.18645], [10.31075, 6.18645, 4.1243], [8.2486, 4.1243, 8.2486], [8.2486, 6.18645, 10.31075], [10.31075, 4.1243, 10.31075], [10.31075, 6.18645, 8.2486], [8.2486, 8.2486, 0.0], [8.2486, 10.31075, 2.06215], [10.31075, 8.2486, 2.06215], [10.31075, 10.31075, 0.0], [8.2486, 8.2486, 4.1243], [8.2486, 10.31075, 6.18645], [10.31075, 8.2486, 6.18645], [10.31075, 10.31075, 4.1243], [8.2486, 8.2486, 8.2486], [8.2486, 10.31075, 10.31075], [10.31075, 8.2486, 10.31075], [10.31075, 10.31075, 8.2486]]}, "relaxed_by_dft_angstrom": {"symbols": ["Au", "Au", "Au", "Au", "Au", "Au", "Au", "Au", "Au", "Au", "Au", "Au", "Au", "Au", "Au", "Au", "Au", "Au", "Au", "Au", "Au", "Au", "Au", "Au", "Au", "Au", "Au", "Au", "Au", "Au", "Au", "Au", "Au", "Au", "Au", "Au", "Au", "Au", "Au", "Au", "Au", "Au", "Au", "Au", "Au", "Au", "Au", "Au", "Au", "Au", "Au", "Au", "Au", "Au", "Au", "Au", "Au", "Au", "Au", "Au", "Au", "Au", "Au", "Au", "Au", "Au", "Au", "Au", "Au", "Au", "Au", "Au", "Au", "Au", "Au", "Au", "Au", "Au", "Au", "Au", "Au", "Au", "Au", "Au", "Au", "Au", "Au", "Au", "Au", "Au", "Au", "Au", "Au", "Au", "Au", "Au", "Au", "Au", "Au", "Au", "Au", "Au", "Au", "Au", "Au", "Au", "Au", "Au"], "cell": [[12.3729, 0.0, 0.0], [0.0, 12.3729, 0.0], [0.0, 0.0, 12.3729]], "positions": [[0.0, 0.0, 0.0], [0.0, 2.06215, 2.06215], [2.06215, 0.0, 2.06215], [2.06215, 2.06215, 0.0], [0.0, 0.0, 4.1243], [0.0, 2.06215, 6.18645], [2.06215, 0.0, 6.18645], [2.06215, 2.06215, 4.1243], [0.0, 0.0, 8.2486], [0.0, 2.06215, 10.31075], [2.06215, 0.0, 10.31075], [2.06215, 2.06215, 8.2486], [0.0, 4.1243, 0.0], [0.0, 6.18645, 2.06215], [2.06215, 4.1243, 2.06215], [2.06215, 6.18645, 0.0], [0.0, 4.1243, 4.1243], [0.0, 6.18645, 6.18645], [2.06215, 4.1243, 6.18645], [2.06215, 6.18645, 4.1243], [0.0, 4.1243, 8.2486], [0.0, 6.18645, 10.31075], [2.06215, 4.1243, 10.31075], [2.06215, 6.18645, 8.2486], [0.0, 8.2486, 0.0], [0.0, 10.31075, 2.06215], [2.06215, 8.2486, 2.06215], [2.06215, 10.31075, 0.0], [0.0, 8.2486, 4.1243], [0.0, 10.31075, 6.18645], [2.06215, 8.2486, 6.18645], [2.06215, 10.31075, 4.1243], [0.0, 8.2486, 8.2486], [0.0, 10.31075, 10.31075], [2.06215, 8.2486, 10.31075], [2.06215, 10.31075, 8.2486], [4.1243, 0.0, 0.0], [4.1243, 2.06215, 2.06215], [6.18645, 0.0, 2.06215], [6.18645, 2.06215, 0.0], [4.1243, 0.0, 4.1243], [4.1243, 2.06215, 6.18645], [6.18645, 0.0, 6.18645], [6.18645, 2.06215, 4.1243], [4.1243, 0.0, 8.2486], [4.1243, 2.06215, 10.31075], [6.18645, 0.0, 10.31075], [6.18645, 2.06215, 8.2486], [4.1243, 4.1243, 0.0], [4.1243, 6.18645, 2.06215], [6.18645, 4.1243, 2.06215], [6.18645, 6.18645, 0.0], [4.1243, 4.1243, 4.1243], [4.1243, 6.18645, 6.18645], [6.18645, 4.1243, 6.18645], [6.18645, 6.18645, 4.1243], [4.1243, 4.1243, 8.2486], [4.1243, 6.18645, 10.31075], [6.18645, 4.1243, 10.31075], [6.18645, 6.18645, 8.2486], [4.1243, 8.2486, 0.0], [4.1243, 10.31075, 2.06215], [6.18645, 8.2486, 2.06215], [6.18645, 10.31075, 0.0], [4.1243, 8.2486, 4.1243], [4.1243, 10.31075, 6.18645], [6.18645, 8.2486, 6.18645], [6.18645, 10.31075, 4.1243], [4.1243, 8.2486, 8.2486], [4.1243, 10.31075, 10.31075], [6.18645, 8.2486, 10.31075], [6.18645, 10.31075, 8.2486], [8.2486, 0.0, 0.0], [8.2486, 2.06215, 2.06215], [10.31075, 0.0, 2.06215], [10.31075, 2.06215, 0.0], [8.2486, 0.0, 4.1243], [8.2486, 2.06215, 6.18645], [10.31075, 0.0, 6.18645], [10.31075, 2.06215, 4.1243], [8.2486, 0.0, 8.2486], [8.2486, 2.06215, 10.31075], [10.31075, 0.0, 10.31075], [10.31075, 2.06215, 8.2486], [8.2486, 4.1243, 0.0], [8.2486, 6.18645, 2.06215], [10.31075, 4.1243, 2.06215], [10.31075, 6.18645, 0.0], [8.2486, 4.1243, 4.1243], [8.2486, 6.18645, 6.18645], [10.31075, 4.1243, 6.18645], [10.31075, 6.18645, 4.1243], [8.2486, 4.1243, 8.2486], [8.2486, 6.18645, 10.31075], [10.31075, 4.1243, 10.31075], [10.31075, 6.18645, 8.2486], [8.2486, 8.2486, 0.0], [8.2486, 10.31075, 2.06215], [10.31075, 8.2486, 2.06215], [10.31075, 10.31075, 0.0], [8.2486, 8.2486, 4.1243], [8.2486, 10.31075, 6.18645], [10.31075, 8.2486, 6.18645], [10.31075, 10.31075, 4.1243], [8.2486, 8.2486, 8.2486], [8.2486, 10.31075, 10.31075], [10.31075, 8.2486, 10.31075], [10.31075, 10.31075, 8.2486]]}}, {"cell": "grain with one F", "site": "in place of one Au, 12 neighbours at 2.89 Å and the next at 4.10", "energy_from_the_grain_eV": 0.0, "k_mesh": [6, 6, 6], "energy_eV": -1409302.872467695, "stress_GPa": [[0.4179, -0.0, -0.0], [-0.0, 0.4179, -0.0], [-0.0, -0.0, 0.4179]], "total_site_moment_bohr_magnetons": 0.0, "start_made_by": "relaxation in the learned potential PET-OMat", "start_angstrom": {"symbols": ["F", "Au", "Au", "Au", "Au", "Au", "Au", "Au", "Au", "Au", "Au", "Au", "Au", "Au", "Au", "Au", "Au", "Au", "Au", "Au", "Au", "Au", "Au", "Au", "Au", "Au", "Au", "Au", "Au", "Au", "Au", "Au", "Au", "Au", "Au", "Au", "Au", "Au", "Au", "Au", "Au", "Au", "Au", "Au", "Au", "Au", "Au", "Au", "Au", "Au", "Au", "Au", "Au", "Au", "Au", "Au", "Au", "Au", "Au", "Au", "Au", "Au", "Au", "Au", "Au", "Au", "Au", "Au", "Au", "Au", "Au", "Au", "Au", "Au", "Au", "Au", "Au", "Au", "Au", "Au", "Au", "Au", "Au", "Au", "Au", "Au", "Au", "Au", "Au", "Au", "Au", "Au", "Au", "Au", "Au", "Au", "Au", "Au", "Au", "Au", "Au", "Au", "Au", "Au", "Au", "Au", "Au", "Au"], "cell": [[12.3729, 0.0, 0.0], [0.0, 12.3729, 0.0], [0.0, 0.0, 12.3729]], "positions": [[0.001142, 0.002503, 0.005775], [0.001142, 2.042905, 2.046177], [2.041543, 0.002503, 2.046177], [2.041543, 2.042905, 0.005775], [0.001142, 0.002503, 4.104907], [0.001142, 2.057183, 6.192225], [2.055822, 0.002503, 6.192225], [2.057006, 2.058368, 4.119415], [0.001142, 0.002503, 8.279543], [0.001142, 2.042905, 10.338274], [2.041543, 0.002503, 10.338274], [2.057006, 2.058368, 8.265035], [0.001142, 4.101635, 0.005775], [0.001142, 6.188953, 2.060455], [2.057006, 4.116144, 2.06164], [2.055822, 6.188953, 0.005775], [0.001142, 4.132, 4.135272], [0.001142, 6.188953, 6.192225], [2.062474, 4.120769, 6.192225], [2.062474, 6.188953, 4.124041], [0.001142, 4.132, 8.249179], [0.001142, 6.188953, 10.323995], [2.057006, 4.116144, 10.32281], [2.062474, 6.188953, 8.260409], [0.001142, 8.276271, 0.005775], [0.001142, 10.335002, 2.046177], [2.057006, 8.261763, 2.06164], [2.041543, 10.335002, 0.005775], [0.001142, 8.245907, 4.135272], [0.001142, 10.320723, 6.192225], [2.062474, 8.257138, 6.192225], [2.057006, 10.319538, 4.119415], [0.001142, 8.245907, 8.249179], [0.001142, 10.335002, 10.338274], [2.057006, 8.261763, 10.32281], [2.057006, 10.319538, 8.265035], [4.100273, 0.002503, 0.005775], [4.114782, 2.058368, 2.06164], [6.187592, 0.002503, 2.060455], [6.187592, 2.057183, 0.005775], [4.130638, 0.002503, 4.135272], [4.119407, 2.063836, 6.192225], [6.187592, 0.002503, 6.192225], [6.187592, 2.063836, 4.124041], [4.130638, 0.002503, 8.249179], [4.114782, 2.058368, 10.32281], [6.187592, 0.002503, 10.323995], [6.187592, 2.063836, 8.260409], [4.130638, 4.132, 0.005775], [4.119407, 6.188953, 2.067107], [6.187592, 4.120769, 2.067107], [6.187592, 6.188953, 0.005775], [4.122446, 4.123807, 4.127079], [4.122872, 6.188953, 6.192225], [6.187592, 4.124233, 6.192225], [6.187592, 6.188953, 4.127505], [4.122446, 4.123807, 8.257371], [4.119407, 6.188953, 10.317343], [6.187592, 4.120769, 10.317343], [6.187592, 6.188953, 8.256945], [4.130638, 8.245907, 0.005775], [4.114782, 10.319538, 2.06164], [6.187592, 8.257138, 2.067107], [6.187592, 10.320723, 0.005775], [4.122446, 8.254099, 4.127079], [4.119407, 10.314071, 6.192225], [6.187592, 8.253673, 6.192225], [6.187592, 10.314071, 4.124041], [4.122446, 8.254099, 8.257371], [4.114782, 10.319538, 10.32281], [6.187592, 8.257138, 10.317343], [6.187592, 10.314071, 8.260409], [8.27491, 0.002503, 0.005775], [8.260401, 2.058368, 2.06164], [10.33364, 0.002503, 2.046177], [10.33364, 2.042905, 0.005775], [8.244545, 0.002503, 4.135272], [8.255776, 2.063836, 6.192225], [10.319361, 0.002503, 6.192225], [10.318177, 2.058368, 4.119415], [8.244545, 0.002503, 8.249179], [8.260401, 2.058368, 10.32281], [10.33364, 0.002503, 10.338274], [10.318177, 2.058368, 8.265035], [8.244545, 4.132, 0.005775], [8.255776, 6.188953, 2.067107], [10.318177, 4.116144, 2.06164], [10.319361, 6.188953, 0.005775], [8.252738, 4.123807, 4.127079], [8.252311, 6.188953, 6.192225], [10.312709, 4.120769, 6.192225], [10.312709, 6.188953, 4.124041], [8.252738, 4.123807, 8.257371], [8.255776, 6.188953, 10.317343], [10.318177, 4.116144, 10.32281], [10.312709, 6.188953, 8.260409], [8.244545, 8.245907, 0.005775], [8.260401, 10.319538, 2.06164], [10.318177, 8.261763, 2.06164], [10.33364, 10.335002, 0.005775], [8.252738, 8.254099, 4.127079], [8.255776, 10.314071, 6.192225], [10.312709, 8.257138, 6.192225], [10.318177, 10.319538, 4.119415], [8.252738, 8.254099, 8.257371], [8.260401, 10.319538, 10.32281], [10.318177, 8.261763, 10.32281], [10.318177, 10.319538, 8.265035]]}, "relaxed_by_dft_angstrom": {"symbols": ["F", "Au", "Au", "Au", "Au", "Au", "Au", "Au", "Au", "Au", "Au", "Au", "Au", "Au", "Au", "Au", "Au", "Au", "Au", "Au", "Au", "Au", "Au", "Au", "Au", "Au", "Au", "Au", "Au", "Au", "Au", "Au", "Au", "Au", "Au", "Au", "Au", "Au", "Au", "Au", "Au", "Au", "Au", "Au", "Au", "Au", "Au", "Au", "Au", "Au", "Au", "Au", "Au", "Au", "Au", "Au", "Au", "Au", "Au", "Au", "Au", "Au", "Au", "Au", "Au", "Au", "Au", "Au", "Au", "Au", "Au", "Au", "Au", "Au", "Au", "Au", "Au", "Au", "Au", "Au", "Au", "Au", "Au", "Au", "Au", "Au", "Au", "Au", "Au", "Au", "Au", "Au", "Au", "Au", "Au", "Au", "Au", "Au", "Au", "Au", "Au", "Au", "Au", "Au", "Au", "Au", "Au", "Au"], "cell": [[12.3729, 0.0, 0.0], [0.0, 12.3729, 0.0], [0.0, 0.0, 12.3729]], "positions": [[0.001142, 0.002503, 0.005775], [0.001142, 2.042905, 2.046177], [2.041543, 0.002503, 2.046177], [2.041543, 2.042905, 0.005775], [0.001142, 0.002503, 4.104907], [0.001142, 2.057183, 6.192225], [2.055822, 0.002503, 6.192225], [2.057007, 2.058368, 4.119415], [0.001142, 0.002503, 8.279543], [0.001142, 2.042905, 10.338274], [2.041543, 0.002503, 10.338274], [2.057007, 2.058368, 8.265035], [0.001142, 4.101635, 0.005775], [0.001142, 6.188953, 2.060455], [2.057007, 4.116144, 2.06164], [2.055822, 6.188953, 0.005775], [0.001142, 4.132, 4.135272], [0.001142, 6.188953, 6.192225], [2.062474, 4.120769, 6.192225], [2.062474, 6.188953, 4.124041], [0.001142, 4.132, 8.249179], [0.001142, 6.188953, 10.323995], [2.057007, 4.116144, 10.32281], [2.062474, 6.188953, 8.260409], [0.001142, 8.276271, 0.005775], [0.001142, 10.335002, 2.046177], [2.057007, 8.261763, 2.06164], [2.041543, 10.335002, 0.005775], [0.001142, 8.245907, 4.135272], [0.001142, 10.320723, 6.192225], [2.062474, 8.257138, 6.192225], [2.057007, 10.319538, 4.119415], [0.001142, 8.245907, 8.249179], [0.001142, 10.335002, 10.338274], [2.057007, 8.261763, 10.32281], [2.057007, 10.319538, 8.265035], [4.100274, 0.002503, 0.005775], [4.114782, 2.058368, 2.06164], [6.187592, 0.002503, 2.060455], [6.187592, 2.057183, 0.005775], [4.130638, 0.002503, 4.135272], [4.119407, 2.063836, 6.192225], [6.187592, 0.002503, 6.192225], [6.187592, 2.063836, 4.124041], [4.130638, 0.002503, 8.249179], [4.114782, 2.058368, 10.32281], [6.187592, 0.002503, 10.323995], [6.187592, 2.063836, 8.260409], [4.130638, 4.132, 0.005775], [4.119407, 6.188953, 2.067107], [6.187592, 4.120769, 2.067107], [6.187592, 6.188953, 0.005775], [4.122446, 4.123807, 4.127079], [4.122872, 6.188953, 6.192225], [6.187592, 4.124233, 6.192225], [6.187592, 6.188953, 4.127505], [4.122446, 4.123807, 8.257371], [4.119407, 6.188953, 10.317343], [6.187592, 4.120769, 10.317343], [6.187592, 6.188953, 8.256945], [4.130638, 8.245907, 0.005775], [4.114782, 10.319538, 2.06164], [6.187592, 8.257138, 2.067107], [6.187592, 10.320723, 0.005775], [4.122446, 8.254099, 4.127079], [4.119407, 10.314071, 6.192225], [6.187592, 8.253673, 6.192225], [6.187592, 10.314071, 4.124041], [4.122446, 8.254099, 8.257371], [4.114782, 10.319538, 10.32281], [6.187592, 8.257138, 10.317343], [6.187592, 10.314071, 8.260409], [8.27491, 0.002503, 0.005775], [8.260401, 2.058368, 2.06164], [10.33364, 0.002503, 2.046177], [10.33364, 2.042905, 0.005775], [8.244545, 0.002503, 4.135272], [8.255776, 2.063836, 6.192225], [10.319362, 0.002503, 6.192225], [10.318177, 2.058368, 4.119415], [8.244545, 0.002503, 8.249179], [8.260401, 2.058368, 10.32281], [10.33364, 0.002503, 10.338274], [10.318177, 2.058368, 8.265035], [8.244545, 4.132, 0.005775], [8.255776, 6.188953, 2.067107], [10.318177, 4.116144, 2.06164], [10.319362, 6.188953, 0.005775], [8.252738, 4.123807, 4.127079], [8.252312, 6.188953, 6.192225], [10.312709, 4.120769, 6.192225], [10.312709, 6.188953, 4.124041], [8.252738, 4.123807, 8.257371], [8.255776, 6.188953, 10.317343], [10.318177, 4.116144, 10.32281], [10.312709, 6.188953, 8.260409], [8.244545, 8.245907, 0.005775], [8.260401, 10.319538, 2.06164], [10.318177, 8.261763, 2.06164], [10.33364, 10.335002, 0.005775], [8.252738, 8.254099, 4.127079], [8.255776, 10.314071, 6.192225], [10.312709, 8.257138, 6.192225], [10.318177, 10.319538, 4.119415], [8.252738, 8.254099, 8.257371], [8.260401, 10.319538, 10.32281], [10.318177, 8.261763, 10.32281], [10.318177, 10.319538, 8.265035]]}}, {"cell": "clean Σ9(221) tilt boundary", "k_mesh": [4, 4, 2], "energy_eV": -1263693.6479817806, "stress_GPa": [[1.8215, -0.0, -0.0], [-0.0, 0.8446, -0.0224], [-0.0, -0.0224, 0.1522]], "total_site_moment_bohr_magnetons": 0.0, "start_made_by": "relaxation in the learned potential PET-OMat", "start_angstrom": {"symbols": ["Au", "Au", "Au", "Au", "Au", "Au", "Au", "Au", "Au", "Au", "Au", "Au", "Au", "Au", "Au", "Au", "Au", "Au", "Au", "Au", "Au", "Au", "Au", "Au", "Au", "Au", "Au", "Au", "Au", "Au", "Au", "Au", "Au", "Au", "Au", "Au", "Au", "Au", "Au", "Au", "Au", "Au", "Au", "Au", "Au", "Au", "Au", "Au", "Au", "Au", "Au", "Au", "Au", "Au", "Au", "Au", "Au", "Au", "Au", "Au", "Au", "Au", "Au", "Au", "Au", "Au", "Au", "Au", "Au", "Au", "Au", "Au", "Au", "Au", "Au", "Au", "Au", "Au", "Au", "Au", "Au", "Au", "Au", "Au", "Au", "Au", "Au", "Au", "Au", "Au", "Au", "Au", "Au", "Au", "Au", "Au"], "cell": [[8.748961, -0.0, -0.0], [-0.0, 8.748961, -0.0], [-0.0, 0.874896, 22.723757]], "positions": [[0.733412, 8.960013, 17.651786], [2.191572, 2.654693, 18.190773], [0.733412, 5.008933, 18.8799], [2.191572, 7.443583, 19.701152], [0.733412, 1.157521, 20.371398], [2.191572, 3.588873, 20.951993], [0.733412, 5.997183, 21.730097], [2.191572, 8.419217, 22.417087], [0.733412, 1.274692, 0.333305], [2.191572, 3.696726, 1.020296], [0.733412, 6.105035, 1.798399], [2.191572, 8.536388, 2.378995], [0.733412, 2.250326, 3.049241], [2.191572, 4.684976, 3.870492], [0.733412, 7.039216, 4.559619], [2.191572, 0.733896, 5.098607], [2.191572, 6.579051, 16.989356], [0.733412, 2.227644, 15.759791], [2.191572, 4.598527, 15.063931], [0.733412, 7.06246, 14.569688], [2.191572, 0.665099, 13.858661], [0.733412, 3.07793, 13.030464], [2.191572, 5.591557, 12.386317], [0.733412, 8.031318, 11.790418], [2.191572, 1.662591, 10.959975], [0.733412, 4.102352, 10.364076], [2.191572, 6.615979, 9.719929], [0.733412, 9.02881, 8.891731], [2.191572, 2.631449, 8.180705], [0.733412, 5.095382, 7.686462], [2.191572, 7.466265, 6.990602], [0.733412, 3.114858, 5.761037], [3.649732, 8.960013, 17.651786], [5.107893, 2.654693, 18.190773], [3.649732, 5.008933, 18.8799], [5.107893, 7.443583, 19.701152], [3.649732, 1.157521, 20.371398], [5.107893, 3.588873, 20.951993], [3.649732, 5.997183, 21.730097], [5.107893, 8.419217, 22.417087], [3.649732, 1.274692, 0.333305], [5.107893, 3.696726, 1.020296], [3.649732, 6.105035, 1.798399], [5.107893, 8.536388, 2.378995], [3.649732, 2.250326, 3.049241], [5.107893, 4.684976, 3.870492], [3.649732, 7.039216, 4.559619], [5.107893, 0.733896, 5.098607], [5.107893, 6.579051, 16.989356], [3.649732, 2.227644, 15.759791], [5.107893, 4.598527, 15.063931], [3.649732, 7.06246, 14.569688], [5.107893, 0.665099, 13.858661], [3.649732, 3.07793, 13.030464], [5.107893, 5.591557, 12.386317], [3.649732, 8.031318, 11.790418], [5.107893, 1.662591, 10.959975], [3.649732, 4.102352, 10.364076], [5.107893, 6.615979, 9.719929], [3.649732, 9.02881, 8.891731], [5.107893, 2.631449, 8.180705], [3.649732, 5.095382, 7.686462], [5.107893, 7.466265, 6.990602], [3.649732, 3.114858, 5.761037], [6.566053, 8.960013, 17.651786], [8.024213, 2.654693, 18.190773], [6.566053, 5.008933, 18.8799], [8.024213, 7.443583, 19.701152], [6.566053, 1.157521, 20.371398], [8.024213, 3.588873, 20.951993], [6.566053, 5.997183, 21.730097], [8.024213, 8.419217, 22.417087], [6.566053, 1.274692, 0.333305], [8.024213, 3.696726, 1.020296], [6.566053, 6.105035, 1.798399], [8.024213, 8.536388, 2.378995], [6.566053, 2.250326, 3.049241], [8.024213, 4.684976, 3.870492], [6.566053, 7.039216, 4.559619], [8.024213, 0.733896, 5.098607], [8.024213, 6.579051, 16.989356], [6.566053, 2.227644, 15.759791], [8.024213, 4.598527, 15.063931], [6.566053, 7.06246, 14.569688], [8.024213, 0.665099, 13.858661], [6.566053, 3.07793, 13.030464], [8.024213, 5.591557, 12.386317], [6.566053, 8.031318, 11.790418], [8.024213, 1.662591, 10.959975], [6.566053, 4.102352, 10.364076], [8.024213, 6.615979, 9.719929], [6.566053, 9.02881, 8.891731], [8.024213, 2.631449, 8.180705], [6.566053, 5.095382, 7.686462], [8.024213, 7.466265, 6.990602], [6.566053, 3.114858, 5.761037]]}, "relaxed_by_dft_angstrom": {"symbols": ["Au", "Au", "Au", "Au", "Au", "Au", "Au", "Au", "Au", "Au", "Au", "Au", "Au", "Au", "Au", "Au", "Au", "Au", "Au", "Au", "Au", "Au", "Au", "Au", "Au", "Au", "Au", "Au", "Au", "Au", "Au", "Au", "Au", "Au", "Au", "Au", "Au", "Au", "Au", "Au", "Au", "Au", "Au", "Au", "Au", "Au", "Au", "Au", "Au", "Au", "Au", "Au", "Au", "Au", "Au", "Au", "Au", "Au", "Au", "Au", "Au", "Au", "Au", "Au", "Au", "Au", "Au", "Au", "Au", "Au", "Au", "Au", "Au", "Au", "Au", "Au", "Au", "Au", "Au", "Au", "Au", "Au", "Au", "Au", "Au", "Au", "Au", "Au", "Au", "Au", "Au", "Au", "Au", "Au", "Au", "Au"], "cell": [[8.748961, 0.0, 0.0], [0.0, 8.748961, 0.0], [0.0, 0.874896, 22.723757]], "positions": [[0.733412, 8.955521, 17.629233], [2.191572, 2.656861, 18.177018], [0.733412, 5.007063, 18.882518], [2.191572, 7.455437, 19.694462], [0.733412, 1.166417, 20.348328], [2.191572, 3.591299, 20.96301], [0.733412, 6.002419, 21.722182], [2.191572, 8.431066, 22.413244], [0.733412, 1.262843, 0.337149], [2.191572, 3.69149, 1.02821], [0.733412, 6.10261, 1.787383], [2.191572, 8.527492, 2.402065], [0.733412, 2.238472, 3.055931], [2.191572, 4.686846, 3.867875], [0.733412, 7.037048, 4.573375], [2.191572, 0.738388, 5.12116], [2.191572, 6.568374, 16.993431], [0.733412, 2.22723, 15.748321], [2.191572, 4.59751, 15.075037], [0.733412, 7.068918, 14.577137], [2.191572, 0.666951, 13.856788], [0.733412, 3.088457, 13.025806], [2.191572, 5.590352, 12.39871], [0.733412, 8.030089, 11.785881], [2.191572, 1.66382, 10.964511], [0.733412, 4.103557, 10.351683], [2.191572, 6.605452, 9.724587], [0.733412, 9.026958, 8.893605], [2.191572, 2.624991, 8.173255], [0.733412, 5.096399, 7.675355], [2.191572, 7.466679, 7.002071], [0.733412, 3.125535, 5.756962], [3.649732, 8.955521, 17.629233], [5.107893, 2.656861, 18.177018], [3.649732, 5.007063, 18.882518], [5.107893, 7.455437, 19.694462], [3.649732, 1.166417, 20.348328], [5.107893, 3.591299, 20.96301], [3.649732, 6.002419, 21.722182], [5.107893, 8.431066, 22.413244], [3.649732, 1.262843, 0.337149], [5.107893, 3.69149, 1.02821], [3.649732, 6.10261, 1.787383], [5.107893, 8.527492, 2.402065], [3.649732, 2.238472, 3.055931], [5.107893, 4.686846, 3.867875], [3.649732, 7.037048, 4.573375], [5.107893, 0.738388, 5.12116], [5.107893, 6.568374, 16.993431], [3.649732, 2.22723, 15.748321], [5.107893, 4.59751, 15.075037], [3.649732, 7.068918, 14.577137], [5.107893, 0.666951, 13.856788], [3.649732, 3.088457, 13.025806], [5.107893, 5.590352, 12.39871], [3.649732, 8.030089, 11.785881], [5.107893, 1.66382, 10.964511], [3.649732, 4.103557, 10.351683], [5.107893, 6.605452, 9.724587], [3.649732, 9.026958, 8.893605], [5.107893, 2.624991, 8.173255], [3.649732, 5.096399, 7.675355], [5.107893, 7.466679, 7.002071], [3.649732, 3.125535, 5.756962], [6.566053, 8.955521, 17.629233], [8.024213, 2.656861, 18.177018], [6.566053, 5.007063, 18.882518], [8.024213, 7.455437, 19.694462], [6.566053, 1.166417, 20.348328], [8.024213, 3.591299, 20.96301], [6.566053, 6.002419, 21.722182], [8.024213, 8.431066, 22.413244], [6.566053, 1.262843, 0.337149], [8.024213, 3.69149, 1.02821], [6.566053, 6.10261, 1.787383], [8.024213, 8.527492, 2.402065], [6.566053, 2.238472, 3.055931], [8.024213, 4.686846, 3.867875], [6.566053, 7.037048, 4.573375], [8.024213, 0.738388, 5.12116], [8.024213, 6.568374, 16.993431], [6.566053, 2.22723, 15.748321], [8.024213, 4.59751, 15.075037], [6.566053, 7.068918, 14.577137], [8.024213, 0.666951, 13.856788], [6.566053, 3.088457, 13.025806], [8.024213, 5.590352, 12.39871], [6.566053, 8.030089, 11.785881], [8.024213, 1.66382, 10.964511], [6.566053, 4.103557, 10.351683], [8.024213, 6.605452, 9.724587], [6.566053, 9.026958, 8.893605], [8.024213, 2.624991, 8.173255], [6.566053, 5.096399, 7.675355], [8.024213, 7.466679, 7.002071], [6.566053, 3.125535, 5.756962]]}}, {"cell": "Σ9(221) tilt boundary with one F", "site": "in place of one Au, 0.8 Å from site 3, with like sites only 2.92 Å apart, 1 neighbour at 2.27 Å and the next at 2.66", "energy_from_the_grain_eV": -0.202, "k_mesh": [4, 4, 2], "energy_eV": -1251338.3039145807, "stress_GPa": [[2.1263, -0.0, -0.0], [-0.0, 1.3639, 0.0927], [-0.0, 0.0927, 0.6859]], "total_site_moment_bohr_magnetons": 0.0, "start_made_by": "relaxation in the learned potential PET-OMat", "start_angstrom": {"symbols": ["Au", "Au", "Au", "Au", "Au", "Au", "Au", "Au", "Au", "Au", "Au", "Au", "Au", "Au", "Au", "Au", "Au", "Au", "Au", "Au", "Au", "Au", "Au", "Au", "Au", "Au", "Au", "Au", "Au", "Au", "Au", "Au", "Au", "Au", "Au", "Au", "Au", "Au", "Au", "Au", "Au", "Au", "Au", "Au", "Au", "Au", "Au", "Au", "Au", "Au", "Au", "Au", "Au", "Au", "Au", "Au", "Au", "Au", "Au", "Au", "Au", "Au", "Au", "Au", "Au", "Au", "Au", "Au", "Au", "Au", "Au", "Au", "Au", "Au", "Au", "Au", "Au", "Au", "Au", "Au", "Au", "Au", "F", "Au", "Au", "Au", "Au", "Au", "Au", "Au", "Au", "Au", "Au", "Au", "Au", "Au"], "cell": [[8.748961, 0.0, 0.0], [0.0, 8.748961, 0.0], [0.0, 0.874896, 22.723757]], "positions": [[0.718191, 8.91511, 17.564516], [2.173053, 2.620403, 18.17004], [0.735207, 4.990274, 18.887608], [2.195673, 7.438242, 19.668997], [0.735072, 1.134224, 20.319173], [2.196366, 3.567497, 20.957939], [0.735889, 5.990736, 21.714811], [2.192651, 8.419331, 22.396996], [0.733439, 1.252056, 0.321932], [2.193327, 3.684371, 1.021319], [0.733317, 6.099859, 1.779366], [2.190953, 8.526685, 2.392265], [0.734451, 2.243051, 3.054186], [2.192975, 4.689575, 3.867302], [0.733445, 7.043848, 4.568295], [2.191416, 0.746543, 5.113914], [2.187525, 6.537894, 16.981002], [0.742906, 2.251905, 15.734925], [2.16317, 4.617943, 15.037964], [0.731436, 7.084551, 14.567024], [2.196442, 0.731388, 13.831033], [0.709115, 3.141269, 13.065154], [2.179318, 5.627288, 12.412773], [0.721104, 8.045139, 11.794325], [2.195278, 1.685868, 10.959255], [0.721146, 4.140974, 10.388545], [2.195527, 6.628767, 9.733658], [0.730141, 9.040037, 8.910039], [2.188884, 2.646001, 8.189955], [0.732657, 5.109262, 7.695823], [2.185549, 7.476515, 7.00105], [0.732766, 3.137412, 5.768431], [3.650676, 8.945944, 17.588005], [5.1283, 2.620403, 18.17004], [3.650676, 4.967606, 18.85968], [5.10568, 7.438242, 19.668997], [3.650676, 1.141979, 20.320764], [5.104987, 3.567497, 20.957939], [3.650676, 5.989487, 21.707576], [5.108702, 8.419331, 22.396996], [3.650676, 1.246812, 0.327292], [5.108025, 3.684371, 1.021319], [3.650676, 6.099893, 1.780321], [5.110399, 8.526685, 2.392265], [3.650676, 2.241629, 3.052747], [5.108378, 4.689575, 3.867302], [3.650676, 7.042128, 4.571914], [5.109937, 0.746543, 5.113914], [5.113827, 6.537894, 16.981002], [3.650676, 2.28311, 15.747113], [5.138182, 4.617943, 15.037964], [3.650676, 7.117496, 14.596653], [5.104911, 0.731388, 13.831033], [3.650676, 3.13729, 13.011813], [5.122034, 5.627288, 12.412773], [3.650676, 8.05629, 11.79734], [5.106075, 1.685868, 10.959255], [3.650676, 4.139848, 10.35512], [5.105826, 6.628767, 9.733658], [3.650676, 9.042459, 8.87298], [5.112469, 2.646001, 8.189955], [3.650676, 5.111849, 7.672521], [5.115804, 7.476515, 7.00105], [3.650676, 3.128285, 5.765624], [6.583162, 8.91511, 17.564516], [8.025157, 2.609198, 18.179311], [6.566146, 4.990274, 18.887608], [8.025157, 7.425417, 19.664248], [6.56628, 1.134224, 20.319173], [8.025157, 3.569845, 20.953992], [6.565464, 5.990736, 21.714811], [8.025157, 8.419939, 22.39178], [6.567913, 1.252056, 0.321932], [8.025157, 3.683395, 1.021199], [6.568036, 6.099859, 1.779366], [8.025157, 8.528174, 2.389749], [6.566902, 2.243051, 3.054186], [8.025157, 4.690303, 3.866671], [6.567908, 7.043848, 4.568295], [8.025157, 0.749431, 5.113683], [8.025157, 6.534599, 16.940344], [6.558447, 2.251905, 15.734925], [8.025157, 4.528987, 15.853532], [6.569917, 7.084551, 14.567024], [8.025157, 0.702097, 13.869411], [6.592237, 3.141269, 13.065154], [8.025157, 5.582652, 12.538786], [6.580249, 8.045139, 11.794325], [8.025157, 1.693715, 10.991526], [6.580207, 4.140974, 10.388545], [8.025157, 6.616131, 9.745567], [6.571212, 9.040037, 8.910039], [8.025157, 2.644086, 8.197608], [6.568696, 5.109262, 7.695823], [8.025157, 7.483557, 7.003526], [6.568587, 3.137412, 5.768431]]}, "relaxed_by_dft_angstrom": {"symbols": ["Au", "Au", "Au", "Au", "Au", "Au", "Au", "Au", "Au", "Au", "Au", "Au", "Au", "Au", "Au", "Au", "Au", "Au", "Au", "Au", "Au", "Au", "Au", "Au", "Au", "Au", "Au", "Au", "Au", "Au", "Au", "Au", "Au", "Au", "Au", "Au", "Au", "Au", "Au", "Au", "Au", "Au", "Au", "Au", "Au", "Au", "Au", "Au", "Au", "Au", "Au", "Au", "Au", "Au", "Au", "Au", "Au", "Au", "Au", "Au", "Au", "Au", "Au", "Au", "Au", "Au", "Au", "Au", "Au", "Au", "Au", "Au", "Au", "Au", "Au", "Au", "Au", "Au", "Au", "Au", "Au", "Au", "F", "Au", "Au", "Au", "Au", "Au", "Au", "Au", "Au", "Au", "Au", "Au", "Au", "Au"], "cell": [[8.748961, 0.0, 0.0], [0.0, 8.748961, 0.0], [0.0, 0.874896, 22.723757]], "positions": [[0.708173, 8.900969, 17.552796], [2.171144, 2.60675, 18.183686], [0.738697, 4.984047, 18.876398], [2.194794, 7.436499, 19.662758], [0.735445, 1.128322, 20.32431], [2.195116, 3.573494, 20.954604], [0.734236, 5.993114, 21.706871], [2.192356, 8.418637, 22.396678], [0.73292, 1.257942, 0.322586], [2.192787, 3.690374, 1.015754], [0.733639, 6.100417, 1.777979], [2.19145, 8.527255, 2.38876], [0.734576, 2.242748, 3.052209], [2.191934, 4.68552, 3.867791], [0.73416, 7.039797, 4.568005], [2.191663, 0.73907, 5.113827], [2.190545, 6.541695, 16.974246], [0.738227, 2.267592, 15.747723], [2.147254, 4.630845, 15.029366], [0.730127, 7.097506, 14.55309], [2.197724, 0.738853, 13.849863], [0.704689, 3.153168, 13.072753], [2.176714, 5.631473, 12.405307], [0.724386, 8.060513, 11.793627], [2.194856, 1.692532, 10.966271], [0.721996, 4.141994, 10.389916], [2.19671, 6.631508, 9.732996], [0.731413, 9.039189, 8.915783], [2.190085, 2.641991, 8.190526], [0.734256, 5.102266, 7.697552], [2.184721, 7.471763, 7.00306], [0.732156, 3.127376, 5.767782], [3.650676, 8.947619, 17.588469], [5.130209, 2.60675, 18.183686], [3.650676, 4.965084, 18.850985], [5.106559, 7.436499, 19.662758], [3.650676, 1.142066, 20.331084], [5.106236, 3.573494, 20.954604], [3.650676, 5.993925, 21.702593], [5.108997, 8.418637, 22.396678], [3.650676, 1.255523, 0.32847], [5.108566, 3.690374, 1.015754], [3.650676, 6.100548, 1.782086], [5.109903, 8.527255, 2.38876], [3.650676, 2.243944, 3.050181], [5.109418, 4.68552, 3.867791], [3.650676, 7.03511, 4.573423], [5.109689, 0.73907, 5.113827], [5.110808, 6.541695, 16.974246], [3.650676, 2.307376, 15.763483], [5.154099, 4.630845, 15.029366], [3.650676, 7.123072, 14.589486], [5.103629, 0.738853, 13.849863], [3.650676, 3.135963, 13.023091], [5.124639, 5.631473, 12.405307], [3.650676, 8.063408, 11.804344], [5.106496, 1.692532, 10.966271], [3.650676, 4.137976, 10.364998], [5.104642, 6.631508, 9.732996], [3.650676, 9.041331, 8.881625], [5.111268, 2.641991, 8.190526], [3.650676, 5.105017, 7.675538], [5.116632, 7.471763, 7.00306], [3.650676, 3.118171, 5.765343], [6.593179, 8.900969, 17.552796], [8.025157, 2.596219, 18.201929], [6.562656, 4.984047, 18.876398], [8.025157, 7.410143, 19.643275], [6.565908, 1.128322, 20.32431], [8.025157, 3.571789, 20.954395], [6.567117, 5.993114, 21.706871], [8.025157, 8.41623, 22.382753], [6.568432, 1.257942, 0.322586], [8.025157, 3.689195, 1.01687], [6.567714, 6.100417, 1.777979], [8.025157, 8.527209, 2.382345], [6.566777, 2.242748, 3.052209], [8.025157, 4.688333, 3.868224], [6.567193, 7.039797, 4.568005], [8.025157, 0.740197, 5.109528], [8.025157, 6.500357, 16.90808], [6.563126, 2.267592, 15.747723], [8.025157, 4.480087, 15.880093], [6.571225, 7.097506, 14.55309], [8.025157, 0.717974, 13.873916], [6.596664, 3.153168, 13.072753], [8.025157, 5.601503, 12.531608], [6.576967, 8.060513, 11.793627], [8.025157, 1.702842, 10.995806], [6.579357, 4.141994, 10.389916], [8.025157, 6.617029, 9.747277], [6.569939, 9.039189, 8.915783], [8.025157, 2.637759, 8.199728], [6.567097, 5.102266, 7.697552], [8.025157, 7.478228, 7.006854], [6.569197, 3.127376, 5.767782]]}}, {"cell": "Σ9(221) tilt boundary with one F", "site": "in place of one Au, 1.0 Å from site 5, with like sites only 2.92 Å apart, 4 neighbours at 2.44–2.70 Å and the next at 3.05", "energy_from_the_grain_eV": -0.06, "k_mesh": [4, 4, 2], "energy_eV": -1251338.1681633492, "stress_GPa": [[2.0234, -0.0, -0.0], [-0.0, 1.2249, 0.0163], [-0.0, 0.0163, 0.5112]], "total_site_moment_bohr_magnetons": 0.0, "start_made_by": "relaxation in the learned potential PET-OMat", "start_angstrom": {"symbols": ["Au", "Au", "Au", "Au", "Au", "Au", "Au", "Au", "Au", "Au", "Au", "Au", "Au", "Au", "Au", "Au", "Au", "Au", "Au", "Au", "Au", "Au", "Au", "Au", "Au", "Au", "Au", "Au", "Au", "Au", "Au", "Au", "Au", "Au", "Au", "Au", "Au", "Au", "Au", "Au", "Au", "Au", "Au", "Au", "Au", "Au", "Au", "Au", "Au", "Au", "Au", "Au", "Au", "Au", "Au", "Au", "Au", "Au", "Au", "Au", "Au", "Au", "Au", "Au", "Au", "Au", "Au", "Au", "Au", "Au", "Au", "Au", "Au", "Au", "Au", "Au", "Au", "Au", "Au", "Au", "Au", "Au", "Au", "Au", "Au", "Au", "Au", "Au", "Au", "Au", "Au", "F", "Au", "Au", "Au", "Au"], "cell": [[8.748961, 0.0, 0.0], [0.0, 8.748961, 0.0], [0.0, 0.874896, 22.723757]], "positions": [[0.731409, 8.953804, 17.649271], [2.192516, 2.658012, 18.176373], [0.734322, 5.005735, 18.889183], [2.192516, 7.452131, 19.710464], [0.734366, 1.168558, 20.364841], [2.192516, 3.594176, 20.97099], [0.732332, 6.004656, 21.737691], [2.192516, 8.437161, 22.43039], [0.734575, 1.27373, 0.354555], [2.192516, 3.703924, 1.043579], [0.734919, 6.116685, 1.803183], [2.192516, 8.548744, 2.422942], [0.736135, 2.258373, 3.078703], [2.192516, 4.710325, 3.895263], [0.739035, 7.067335, 4.584809], [2.192516, 0.764241, 5.154683], [2.192516, 6.583209, 16.999569], [0.732352, 2.206854, 15.75047], [2.192516, 4.591143, 15.111822], [0.735014, 7.05135, 14.567151], [2.192516, 0.649591, 13.848046], [0.739695, 3.079343, 13.044105], [2.192516, 5.5638, 12.403863], [0.720756, 8.012673, 11.779146], [2.192516, 1.628532, 10.975318], [0.737743, 4.055474, 10.374754], [2.192516, 6.585154, 9.745381], [0.699791, 9.001359, 8.930069], [2.192516, 2.57221, 8.174131], [0.746327, 5.10635, 7.717475], [2.192516, 7.491907, 7.034743], [0.726491, 3.148195, 5.778116], [3.653624, 8.953804, 17.649271], [5.109978, 2.653084, 18.183357], [3.65071, 5.005735, 18.889183], [5.109212, 7.449487, 19.704327], [3.650666, 1.168558, 20.364841], [5.110001, 3.592993, 20.974897], [3.6527, 6.004656, 21.737691], [5.109599, 8.436105, 22.429203], [3.650457, 1.27373, 0.354555], [5.111019, 3.700181, 1.049451], [3.650113, 6.116685, 1.803183], [5.108572, 8.544838, 2.422669], [3.648898, 2.258373, 3.078703], [5.108747, 4.708818, 3.886509], [3.645997, 7.067335, 4.584809], [5.108297, 0.749216, 5.152797], [5.10647, 6.561875, 16.992171], [3.652681, 2.206854, 15.75047], [5.110455, 4.583714, 15.072503], [3.650018, 7.05135, 14.567151], [5.110765, 0.651848, 13.852327], [3.645338, 3.079343, 13.044105], [5.117184, 5.578066, 12.390754], [3.664276, 8.012673, 11.779146], [5.138349, 1.618554, 10.938548], [3.64729, 4.055474, 10.374754], [5.131452, 6.63604, 9.722217], [3.685241, 9.001359, 8.930069], [5.070193, 2.663888, 8.216285], [3.638706, 5.10635, 7.717475], [5.101526, 7.449043, 7.025888], [3.658542, 3.148195, 5.778116], [6.566997, 8.948124, 17.642327], [8.024016, 2.653084, 18.183357], [6.566997, 5.004292, 18.887683], [8.024781, 7.449487, 19.704327], [6.566997, 1.165279, 20.363775], [8.023993, 3.592993, 20.974897], [6.566997, 6.004473, 21.738259], [8.024395, 8.436105, 22.429203], [6.566997, 1.271153, 0.357061], [8.022974, 3.700181, 1.049451], [6.566997, 6.118893, 1.809444], [8.025422, 8.544838, 2.422669], [6.566997, 2.251632, 3.088186], [8.025247, 4.708818, 3.886509], [6.566997, 7.059114, 4.603935], [8.025696, 0.749216, 5.152797], [8.027523, 6.561875, 16.992171], [6.566997, 2.211931, 15.749404], [8.023538, 4.583714, 15.072503], [6.566997, 7.053513, 14.576278], [8.023228, 0.651848, 13.852327], [6.566997, 3.061863, 13.018161], [8.016809, 5.578066, 12.390754], [6.566997, 8.03149, 11.750639], [7.995644, 1.618554, 10.938548], [6.566997, 4.074756, 10.353042], [8.002542, 6.63604, 9.722217], [6.566997, 9.454006, 8.122377], [8.063801, 2.663888, 8.216285], [6.566997, 5.115137, 7.705724], [8.032467, 7.449043, 7.025888], [6.566997, 3.145324, 5.788916]]}, "relaxed_by_dft_angstrom": {"symbols": ["Au", "Au", "Au", "Au", "Au", "Au", "Au", "Au", "Au", "Au", "Au", "Au", "Au", "Au", "Au", "Au", "Au", "Au", "Au", "Au", "Au", "Au", "Au", "Au", "Au", "Au", "Au", "Au", "Au", "Au", "Au", "Au", "Au", "Au", "Au", "Au", "Au", "Au", "Au", "Au", "Au", "Au", "Au", "Au", "Au", "Au", "Au", "Au", "Au", "Au", "Au", "Au", "Au", "Au", "Au", "Au", "Au", "Au", "Au", "Au", "Au", "Au", "Au", "Au", "Au", "Au", "Au", "Au", "Au", "Au", "Au", "Au", "Au", "Au", "Au", "Au", "Au", "Au", "Au", "Au", "Au", "Au", "Au", "Au", "Au", "Au", "Au", "Au", "Au", "Au", "Au", "F", "Au", "Au", "Au", "Au"], "cell": [[8.748961, 0.0, 0.0], [0.0, 8.748961, 0.0], [0.0, 0.874896, 22.723757]], "positions": [[0.733014, 8.956071, 17.647479], [2.192516, 2.661278, 18.180332], [0.734115, 5.010692, 18.891167], [2.192516, 7.45218, 19.710059], [0.735447, 1.167472, 20.366795], [2.192516, 3.59767, 20.973379], [0.733074, 6.007588, 21.742482], [2.192516, 8.436368, 22.434193], [0.735645, 1.275772, 0.35394], [2.192516, 3.704573, 1.046772], [0.736371, 6.115642, 1.81145], [2.192516, 8.543921, 2.427927], [0.736579, 2.253225, 3.07707], [2.192516, 4.705226, 3.903745], [0.73479, 7.058456, 4.599158], [2.192516, 0.750229, 5.161328], [2.192516, 6.581918, 16.996523], [0.734092, 2.213862, 15.752714], [2.192516, 4.592536, 15.098094], [0.735785, 7.051685, 14.565801], [2.192516, 0.649817, 13.851384], [0.738449, 3.074076, 13.037976], [2.192516, 5.565815, 12.39374], [0.720564, 8.013836, 11.785188], [2.192516, 1.628366, 10.977066], [0.738024, 4.054359, 10.36712], [2.192516, 6.577915, 9.743769], [0.697564, 8.995641, 8.944745], [2.192516, 2.557792, 8.16647], [0.739684, 5.101734, 7.708722], [2.192516, 7.481901, 7.044259], [0.723348, 3.135481, 5.774099], [3.652018, 8.956071, 17.647479], [5.108194, 2.655911, 18.186924], [3.650917, 5.010692, 18.891167], [5.109779, 7.451671, 19.702692], [3.649585, 1.167472, 20.366795], [5.109102, 3.596336, 20.974237], [3.651959, 6.007588, 21.742482], [5.10874, 8.434737, 22.429181], [3.649388, 1.275772, 0.35394], [5.110331, 3.703495, 1.047908], [3.648661, 6.115642, 1.81145], [5.109254, 8.542655, 2.417733], [3.648453, 2.253225, 3.07707], [5.108415, 4.707047, 3.885791], [3.650243, 7.058456, 4.599158], [5.109604, 0.745153, 5.145814], [5.106307, 6.564622, 16.989994], [3.65094, 2.213862, 15.752714], [5.108761, 4.589863, 15.062337], [3.649248, 7.051685, 14.565801], [5.113833, 0.651688, 13.862628], [3.646584, 3.074076, 13.037976], [5.11903, 5.57492, 12.380841], [3.664469, 8.013836, 11.785188], [5.139471, 1.614442, 10.93941], [3.647008, 4.054359, 10.36712], [5.136026, 6.640791, 9.72596], [3.687468, 8.995641, 8.944745], [5.057374, 2.658212, 8.219176], [3.645348, 5.101734, 7.708722], [5.110984, 7.463963, 7.042753], [3.661685, 3.135481, 5.774099], [6.566997, 8.953759, 17.64194], [8.025799, 2.655911, 18.186924], [6.566997, 5.007478, 18.885892], [8.024214, 7.451671, 19.702692], [6.566997, 1.167238, 20.367046], [8.024891, 3.596336, 20.974237], [6.566997, 6.008145, 21.738435], [8.025254, 8.434737, 22.429181], [6.566997, 1.27653, 0.356215], [8.023663, 3.703495, 1.047908], [6.566997, 6.120322, 1.81317], [8.024739, 8.542655, 2.417733], [6.566997, 2.253726, 3.083445], [8.025579, 4.707047, 3.885791], [6.566997, 7.054412, 4.613929], [8.02439, 0.745153, 5.145814], [8.027686, 6.564622, 16.989994], [6.566997, 2.225115, 15.752517], [8.025233, 4.589863, 15.062337], [6.566997, 7.054177, 14.573325], [8.02016, 0.651688, 13.862628], [6.566997, 3.060044, 13.018377], [8.014963, 5.57492, 12.380841], [6.566997, 8.036683, 11.750528], [7.994523, 1.614442, 10.93941], [6.566997, 4.063671, 10.350398], [7.997967, 6.640791, 9.72596], [6.566997, 9.494721, 8.058562], [8.076619, 2.658212, 8.219176], [6.566997, 5.109161, 7.710756], [8.02301, 7.463963, 7.042753], [6.566997, 3.1468, 5.785474]]}}, {"cell": "Σ9(221) tilt boundary with one F", "site": "interstitial, with like sites only 2.91 Å apart, 8 neighbours at 2.36–2.72 Å and the next at 3.56", "energy_from_the_grain_eV": -0.047, "k_mesh": [4, 4, 2], "energy_eV": -1264501.6464087528, "stress_GPa": [[1.1686, -0.0, -0.0], [-0.0, 0.0715, 0.0629], [-0.0, 0.0629, -0.5128]], "total_site_moment_bohr_magnetons": 0.0, "start_made_by": "relaxation in the learned potential PET-OMat", "start_angstrom": {"symbols": ["Au", "Au", "Au", "Au", "Au", "Au", "Au", "Au", "Au", "Au", "Au", "Au", "Au", "Au", "Au", "Au", "Au", "Au", "Au", "Au", "Au", "Au", "Au", "Au", "Au", "Au", "Au", "Au", "Au", "Au", "Au", "Au", "Au", "Au", "Au", "Au", "Au", "Au", "Au", "Au", "Au", "Au", "Au", "Au", "Au", "Au", "Au", "Au", "Au", "Au", "Au", "Au", "Au", "Au", "Au", "Au", "Au", "Au", "Au", "Au", "Au", "Au", "Au", "Au", "Au", "Au", "Au", "Au", "Au", "Au", "Au", "Au", "Au", "Au", "Au", "Au", "Au", "Au", "Au", "Au", "Au", "Au", "Au", "Au", "Au", "Au", "Au", "Au", "Au", "Au", "Au", "Au", "Au", "Au", "Au", "Au", "F"], "cell": [[8.748961, 0.0, 0.0], [0.0, 8.748961, 0.0], [0.0, 0.874896, 22.723757]], "positions": [[0.722181, 8.950729, 17.625234], [2.179359, 2.653544, 18.179795], [0.722181, 5.00531, 18.881866], [2.176844, 7.460101, 19.686361], [0.722181, 1.179367, 20.338227], [2.178567, 3.603058, 20.960874], [0.722181, 6.01941, 21.719999], [2.173076, 8.455531, 22.390843], [0.722181, 1.290213, 0.330837], [2.175958, 3.71035, 1.020152], [0.722181, 6.121708, 1.788662], [2.160308, 8.561114, 2.385246], [0.722181, 2.273321, 3.065043], [2.20803, 4.70885, 3.86911], [0.722181, 7.017912, 4.593731], [2.143, 0.748503, 5.141444], [2.179644, 6.563804, 16.997305], [0.722181, 2.22245, 15.756363], [2.178141, 4.586656, 15.091879], [0.722181, 7.057898, 14.589245], [2.179022, 0.654466, 13.875459], [0.722181, 3.073308, 13.038676], [2.178478, 5.582198, 12.420163], [0.722181, 8.020015, 11.806249], [2.171067, 1.645011, 10.984568], [0.722181, 4.097092, 10.378202], [2.171625, 6.620323, 9.753573], [0.722181, 9.001753, 8.874671], [2.158888, 2.603693, 8.195935], [0.722181, 5.112252, 7.704267], [2.218256, 7.439847, 6.984474], [0.722181, 3.182869, 5.756912], [3.637318, 8.94899, 17.62176], [5.096661, 2.652909, 18.184582], [3.637438, 5.00327, 18.873978], [5.096661, 7.459478, 19.681119], [3.637169, 1.177955, 20.327825], [5.096661, 3.604015, 20.960094], [3.631238, 6.016095, 21.696613], [5.096661, 8.447357, 22.377053], [3.631062, 1.270574, 0.31762], [5.096661, 3.682032, 0.967348], [3.611388, 6.139311, 1.723718], [5.096661, 8.552171, 2.356186], [3.609704, 2.234999, 3.045261], [5.096661, 4.6232, 3.605568], [3.618987, 7.140172, 4.474617], [5.096661, 0.766254, 5.08056], [5.096661, 6.567173, 16.995995], [3.638287, 2.22201, 15.758207], [5.096661, 4.588142, 15.09814], [3.636637, 7.054622, 14.585527], [5.096661, 0.651644, 13.8839], [3.637938, 3.075403, 13.053964], [5.096661, 5.589272, 12.42306], [3.640148, 8.021577, 11.807506], [5.096661, 1.643342, 10.998491], [3.640681, 4.074371, 10.414616], [5.096661, 6.608509, 9.738737], [3.620494, 9.031065, 8.933753], [5.096661, 2.623067, 8.195802], [3.575895, 5.063003, 7.822178], [5.096661, 7.611613, 7.052804], [3.607003, 3.061788, 5.78603], [6.556005, 8.94899, 17.62176], [8.013964, 2.653544, 18.179795], [6.555884, 5.00327, 18.873978], [8.016479, 7.460101, 19.686361], [6.556153, 1.177955, 20.327825], [8.014756, 3.603058, 20.960874], [6.562085, 6.016095, 21.696613], [8.020246, 8.455531, 22.390843], [6.562261, 1.270574, 0.31762], [8.017365, 3.71035, 1.020152], [6.581934, 6.139311, 1.723718], [8.033015, 8.561114, 2.385246], [6.583619, 2.234999, 3.045261], [7.985293, 4.70885, 3.86911], [6.574336, 7.140172, 4.474617], [8.050322, 0.748503, 5.141444], [8.013679, 6.563804, 16.997305], [6.555036, 2.22201, 15.758207], [8.015181, 4.586656, 15.091879], [6.556685, 7.054622, 14.585527], [8.014301, 0.654466, 13.875459], [6.555385, 3.075403, 13.053964], [8.014845, 5.582198, 12.420163], [6.553174, 8.021577, 11.807506], [8.022256, 1.645011, 10.984568], [6.552642, 4.074371, 10.414616], [8.021698, 6.620323, 9.753573], [6.572829, 9.031065, 8.933753], [8.034435, 2.603693, 8.195935], [6.617428, 5.063003, 7.822178], [7.975067, 7.439847, 6.984474], [6.58632, 3.061788, 5.78603], [5.096661, 5.333016, 5.860885]]}, "relaxed_by_dft_angstrom": {"symbols": ["Au", "Au", "Au", "Au", "Au", "Au", "Au", "Au", "Au", "Au", "Au", "Au", "Au", "Au", "Au", "Au", "Au", "Au", "Au", "Au", "Au", "Au", "Au", "Au", "Au", "Au", "Au", "Au", "Au", "Au", "Au", "Au", "Au", "Au", "Au", "Au", "Au", "Au", "Au", "Au", "Au", "Au", "Au", "Au", "Au", "Au", "Au", "Au", "Au", "Au", "Au", "Au", "Au", "Au", "Au", "Au", "Au", "Au", "Au", "Au", "Au", "Au", "Au", "Au", "Au", "Au", "Au", "Au", "Au", "Au", "Au", "Au", "Au", "Au", "Au", "Au", "Au", "Au", "Au", "Au", "Au", "Au", "Au", "Au", "Au", "Au", "Au", "Au", "Au", "Au", "Au", "Au", "Au", "Au", "Au", "Au", "F"], "cell": [[8.748961, 0.0, 0.0], [0.0, 8.748961, 0.0], [0.0, 0.874896, 22.723757]], "positions": [[0.722181, 8.950729, 17.625234], [2.179359, 2.653544, 18.179795], [0.722181, 5.00531, 18.881866], [2.176844, 7.460101, 19.686361], [0.722181, 1.179367, 20.338227], [2.178567, 3.603058, 20.960874], [0.722181, 6.01941, 21.719999], [2.173076, 8.455531, 22.390843], [0.722181, 1.290213, 0.330837], [2.175958, 3.71035, 1.020152], [0.722181, 6.121708, 1.788662], [2.160308, 8.561114, 2.385246], [0.722181, 2.273321, 3.065043], [2.20803, 4.70885, 3.86911], [0.722181, 7.017912, 4.593731], [2.143, 0.748503, 5.141444], [2.179644, 6.563804, 16.997305], [0.722181, 2.22245, 15.756363], [2.178141, 4.586656, 15.091879], [0.722181, 7.057898, 14.589245], [2.179022, 0.654466, 13.875459], [0.722181, 3.073308, 13.038676], [2.178478, 5.582198, 12.420163], [0.722181, 8.020015, 11.806249], [2.171067, 1.645011, 10.984568], [0.722181, 4.097092, 10.378202], [2.171625, 6.620323, 9.753573], [0.722181, 9.001753, 8.874671], [2.158888, 2.603693, 8.195935], [0.722181, 5.112252, 7.704267], [2.218256, 7.439847, 6.984474], [0.722181, 3.182869, 5.756912], [3.637318, 8.94899, 17.62176], [5.096661, 2.652909, 18.184582], [3.637438, 5.00327, 18.873978], [5.096661, 7.459478, 19.681119], [3.637169, 1.177955, 20.327825], [5.096661, 3.604015, 20.960094], [3.631238, 6.016095, 21.696613], [5.096661, 8.447357, 22.377053], [3.631062, 1.270574, 0.31762], [5.096661, 3.682032, 0.967348], [3.611388, 6.139311, 1.723718], [5.096661, 8.552171, 2.356186], [3.609704, 2.234999, 3.045261], [5.096661, 4.6232, 3.605568], [3.618987, 7.140172, 4.474617], [5.096661, 0.766254, 5.08056], [5.096661, 6.567173, 16.995995], [3.638287, 2.22201, 15.758207], [5.096661, 4.588142, 15.09814], [3.636637, 7.054622, 14.585527], [5.096661, 0.651644, 13.8839], [3.637938, 3.075403, 13.053964], [5.096661, 5.589272, 12.42306], [3.640148, 8.021577, 11.807506], [5.096661, 1.643342, 10.998491], [3.640681, 4.074371, 10.414616], [5.096661, 6.608509, 9.738737], [3.620494, 9.031065, 8.933753], [5.096661, 2.623067, 8.195802], [3.575895, 5.063003, 7.822178], [5.096661, 7.611613, 7.052804], [3.607003, 3.061788, 5.78603], [6.556005, 8.94899, 17.62176], [8.013964, 2.653544, 18.179795], [6.555884, 5.00327, 18.873978], [8.016479, 7.460101, 19.686361], [6.556153, 1.177955, 20.327825], [8.014756, 3.603058, 20.960874], [6.562085, 6.016095, 21.696613], [8.020246, 8.455531, 22.390843], [6.562261, 1.270574, 0.31762], [8.017365, 3.71035, 1.020152], [6.581934, 6.139311, 1.723718], [8.033015, 8.561114, 2.385246], [6.583619, 2.234999, 3.045261], [7.985293, 4.70885, 3.86911], [6.574336, 7.140172, 4.474617], [8.050322, 0.748503, 5.141444], [8.013679, 6.563804, 16.997305], [6.555036, 2.22201, 15.758207], [8.015181, 4.586656, 15.091879], [6.556685, 7.054622, 14.585527], [8.014301, 0.654466, 13.875459], [6.555385, 3.075403, 13.053964], [8.014845, 5.582198, 12.420163], [6.553174, 8.021577, 11.807506], [8.022256, 1.645011, 10.984568], [6.552642, 4.074371, 10.414616], [8.021698, 6.620323, 9.753573], [6.572829, 9.031065, 8.933753], [8.034435, 2.603693, 8.195935], [6.617428, 5.063003, 7.822178], [7.975067, 7.439847, 6.984474], [6.58632, 3.061788, 5.78603], [5.096661, 5.333016, 5.860885]]}}, {"cell": "Σ9(221) tilt boundary with one F", "site": "in place of one Au, 0.2 Å from site 10, with like sites only 2.92 Å apart, 12 neighbours at 2.69–3.07 Å and the next at 3.96", "energy_from_the_grain_eV": -0.037, "k_mesh": [4, 4, 2], "energy_eV": -1251338.1431680445, "stress_GPa": [[2.1089, -0.0, -0.0], [-0.0, 1.3341, -0.0067], [-0.0, -0.0067, 0.554]], "total_site_moment_bohr_magnetons": 0.0, "start_made_by": "relaxation in the learned potential PET-OMat", "start_angstrom": {"symbols": ["Au", "Au", "Au", "Au", "Au", "Au", "Au", "Au", "Au", "Au", "Au", "Au", "Au", "Au", "Au", "Au", "Au", "Au", "Au", "Au", "Au", "Au", "Au", "Au", "Au", "Au", "Au", "Au", "Au", "Au", "Au", "Au", "Au", "Au", "Au", "Au", "Au", "Au", "Au", "Au", "Au", "Au", "Au", "Au", "Au", "Au", "Au", "Au", "Au", "Au", "Au", "Au", "Au", "Au", "Au", "Au", "Au", "Au", "Au", "Au", "Au", "Au", "Au", "Au", "Au", "Au", "Au", "Au", "Au", "Au", "Au", "Au", "Au", "Au", "Au", "Au", "Au", "Au", "Au", "Au", "Au", "Au", "Au", "Au", "Au", "Au", "F", "Au", "Au", "Au", "Au", "Au", "Au", "Au", "Au", "Au"], "cell": [[8.748961, 0.0, 0.0], [0.0, 8.748961, 0.0], [0.0, 0.874896, 22.723757]], "positions": [[0.734027, 8.961025, 17.609557], [2.190964, 2.65774, 18.174069], [0.732946, 5.008041, 18.87947], [2.190064, 7.457761, 19.687256], [0.735, 1.162017, 20.347181], [2.191797, 3.592182, 20.964865], [0.733196, 6.004649, 21.721765], [2.192138, 8.430413, 22.41458], [0.734708, 1.262029, 0.342443], [2.191934, 3.691867, 1.032384], [0.73345, 6.104959, 1.794027], [2.191204, 8.527461, 2.411979], [0.733904, 2.238585, 3.067871], [2.191829, 4.688429, 3.873136], [0.735084, 7.037208, 4.589437], [2.192074, 0.739606, 5.137457], [2.196053, 6.57109, 16.98704], [0.723404, 2.252635, 15.743173], [2.168567, 4.607487, 15.063365], [0.730163, 7.094624, 14.570846], [2.202726, 0.664212, 13.861773], [0.733129, 3.102325, 13.025177], [2.144138, 5.605016, 12.41678], [0.724179, 8.030706, 11.799934], [2.199266, 1.696388, 10.966393], [0.722129, 4.128629, 10.387591], [2.174893, 6.598712, 9.750389], [0.729725, 9.015638, 8.932413], [2.196228, 2.603917, 8.173532], [0.733, 5.089865, 7.702763], [2.193612, 7.462795, 7.021043], [0.731244, 3.131802, 5.772733], [3.650676, 8.960049, 17.626536], [5.110389, 2.65774, 18.174069], [3.650676, 5.007144, 18.87999], [5.111289, 7.457761, 19.687256], [3.650676, 1.168938, 20.350367], [5.109556, 3.592182, 20.964865], [3.650676, 6.003961, 21.71993], [5.109215, 8.430413, 22.41458], [3.650676, 1.261274, 0.345146], [5.109419, 3.691867, 1.032384], [3.650676, 6.103911, 1.789849], [5.110149, 8.527461, 2.411979], [3.650676, 2.237797, 3.065204], [5.109524, 4.688429, 3.873136], [3.650676, 7.039409, 4.583486], [5.109279, 0.739606, 5.137457], [5.1053, 6.57109, 16.98704], [3.650676, 2.238161, 15.746758], [5.132786, 4.607487, 15.063365], [3.650676, 7.037121, 14.550418], [5.098627, 0.664212, 13.861773], [3.650676, 3.103872, 13.034266], [5.157215, 5.605016, 12.41678], [3.650676, 8.031442, 11.786544], [5.102086, 1.696388, 10.966393], [3.650676, 4.14315, 10.383041], [5.12646, 6.598712, 9.750389], [3.650676, 9.012963, 8.922066], [5.105125, 2.603917, 8.173532], [3.650676, 5.087849, 7.696186], [5.107741, 7.462795, 7.021043], [3.650676, 3.133325, 5.762895], [6.567326, 8.961025, 17.609557], [8.025157, 2.647358, 18.189339], [6.568407, 5.008041, 18.87947], [8.025157, 7.453072, 19.673327], [6.566353, 1.162017, 20.347181], [8.025157, 3.590483, 20.967028], [6.568157, 6.004649, 21.721765], [8.025157, 8.428808, 22.409229], [6.566645, 1.262029, 0.342443], [8.025157, 3.691964, 1.032653], [6.567903, 6.104959, 1.794027], [8.025157, 8.527884, 2.408395], [6.567449, 2.238585, 3.067871], [8.025157, 4.688097, 3.875637], [6.566269, 7.037208, 4.589437], [8.025157, 0.740195, 5.13379], [8.025157, 6.555688, 16.970004], [6.577949, 2.252635, 15.743173], [8.025157, 4.63736, 14.98334], [6.57119, 7.094624, 14.570846], [8.025157, 0.677573, 13.847384], [6.568224, 3.102325, 13.025177], [8.025157, 5.661396, 12.338292], [6.577174, 8.030706, 11.799934], [8.025157, 1.688198, 10.986965], [6.579224, 4.128629, 10.387591], [8.025157, 6.590474, 9.764908], [6.571628, 9.015638, 8.932413], [8.025157, 2.624238, 8.20348], [6.568353, 5.089865, 7.702763], [8.025157, 7.468917, 7.016316], [6.570109, 3.131802, 5.772733]]}, "relaxed_by_dft_angstrom": {"symbols": ["Au", "Au", "Au", "Au", "Au", "Au", "Au", "Au", "Au", "Au", "Au", "Au", "Au", "Au", "Au", "Au", "Au", "Au", "Au", "Au", "Au", "Au", "Au", "Au", "Au", "Au", "Au", "Au", "Au", "Au", "Au", "Au", "Au", "Au", "Au", "Au", "Au", "Au", "Au", "Au", "Au", "Au", "Au", "Au", "Au", "Au", "Au", "Au", "Au", "Au", "Au", "Au", "Au", "Au", "Au", "Au", "Au", "Au", "Au", "Au", "Au", "Au", "Au", "Au", "Au", "Au", "Au", "Au", "Au", "Au", "Au", "Au", "Au", "Au", "Au", "Au", "Au", "Au", "Au", "Au", "Au", "Au", "Au", "Au", "Au", "Au", "F", "Au", "Au", "Au", "Au", "Au", "Au", "Au", "Au", "Au"], "cell": [[8.748961, 0.0, 0.0], [0.0, 8.748961, 0.0], [0.0, 0.874896, 22.723757]], "positions": [[0.733523, 8.965455, 17.608909], [2.190792, 2.656937, 18.176345], [0.732422, 5.009557, 18.880051], [2.189783, 7.453565, 19.68432], [0.735466, 1.15457, 20.354201], [2.192807, 3.588021, 20.961815], [0.733085, 6.001859, 21.722011], [2.193331, 8.424124, 22.414578], [0.735022, 1.267225, 0.341408], [2.192378, 3.69611, 1.030863], [0.734486, 6.10691, 1.798582], [2.19096, 8.533378, 2.406391], [0.734757, 2.242099, 3.068674], [2.192576, 4.690448, 3.876085], [0.735615, 7.036098, 4.593211], [2.192209, 0.737184, 5.135189], [2.194901, 6.57209, 16.981929], [0.717788, 2.266928, 15.745582], [2.169349, 4.611866, 15.052979], [0.730934, 7.09887, 14.566766], [2.202064, 0.668059, 13.871678], [0.726299, 3.105717, 13.020796], [2.132179, 5.602493, 12.40698], [0.724378, 8.034485, 11.802676], [2.198726, 1.689203, 10.974054], [0.719065, 4.121849, 10.391039], [2.172348, 6.595207, 9.752311], [0.730506, 9.011947, 8.935396], [2.196805, 2.591397, 8.170678], [0.734122, 5.082969, 7.711787], [2.194459, 7.459074, 7.021835], [0.730271, 3.12915, 5.77343], [3.650676, 8.961272, 17.622327], [5.110561, 2.656937, 18.176345], [3.650676, 5.007081, 18.875029], [5.11157, 7.453565, 19.68432], [3.650676, 1.161069, 20.3524], [5.108546, 3.588021, 20.961815], [3.650676, 5.998994, 21.717223], [5.108022, 8.424124, 22.414578], [3.650676, 1.265628, 0.343516], [5.108975, 3.69611, 1.030863], [3.650676, 6.107041, 1.792885], [5.110393, 8.533378, 2.406391], [3.650676, 2.244586, 3.067279], [5.108777, 4.690448, 3.876085], [3.650676, 7.044051, 4.581709], [5.109143, 0.737184, 5.135189], [5.106452, 6.57209, 16.981929], [3.650676, 2.25085, 15.749931], [5.132004, 4.611866, 15.052979], [3.650676, 7.036981, 14.542997], [5.099288, 0.668059, 13.871678], [3.650676, 3.104201, 13.035854], [5.169174, 5.602493, 12.40698], [3.650676, 8.022241, 11.794802], [5.102627, 1.689203, 10.974054], [3.650676, 4.131036, 10.390687], [5.129004, 6.595207, 9.752311], [3.650676, 9.001861, 8.933527], [5.104548, 2.591397, 8.170678], [3.650676, 5.083006, 7.713862], [5.106893, 7.459074, 7.021835], [3.650676, 3.135271, 5.766836], [6.56783, 8.965455, 17.608909], [8.025157, 2.648976, 18.196369], [6.56893, 5.009557, 18.880051], [8.025157, 7.450117, 19.670483], [6.565887, 1.15457, 20.354201], [8.025157, 3.587745, 20.966686], [6.568268, 6.001859, 21.722011], [8.025157, 8.423182, 22.413329], [6.566331, 1.267225, 0.341408], [8.025157, 3.694806, 1.033717], [6.566867, 6.10691, 1.798582], [8.025157, 8.532475, 2.404394], [6.566596, 2.242099, 3.068674], [8.025157, 4.688383, 3.874835], [6.565738, 7.036098, 4.593211], [8.025157, 0.733616, 5.133501], [8.025157, 6.553549, 16.963892], [6.583565, 2.266928, 15.745582], [8.025157, 4.65732, 14.944502], [6.570419, 7.09887, 14.566766], [8.025157, 0.679195, 13.849718], [6.575054, 3.105717, 13.020796], [8.025157, 5.714556, 12.312356], [6.576975, 8.034485, 11.802676], [8.025157, 1.687687, 10.983561], [6.582287, 4.121849, 10.391039], [8.025157, 6.587983, 9.772584], [6.570846, 9.011947, 8.935396], [8.025157, 2.616779, 8.19908], [6.567231, 5.082969, 7.711787], [8.025157, 7.460468, 7.022646], [6.571081, 3.12915, 5.77343]]}}, {"cell": "clean Σ11(113) tilt boundary", "k_mesh": [4, 4, 2], "energy_eV": -1263695.1050534805, "stress_GPa": [[1.6013, 0.0228, -0.0602], [0.0228, 1.009, -0.0839], [-0.0602, -0.0839, 0.1366]], "total_site_moment_bohr_magnetons": 0.0, "start_made_by": "relaxation in the learned potential PET-OMat", "start_angstrom": {"symbols": ["Au", "Au", "Au", "Au", "Au", "Au", "Au", "Au", "Au", "Au", "Au", "Au", "Au", "Au", "Au", "Au", "Au", "Au", "Au", "Au", "Au", "Au", "Au", "Au", "Au", "Au", "Au", "Au", "Au", "Au", "Au", "Au", "Au", "Au", "Au", "Au", "Au", "Au", "Au", "Au", "Au", "Au", "Au", "Au", "Au", "Au", "Au", "Au", "Au", "Au", "Au", "Au", "Au", "Au", "Au", "Au", "Au", "Au", "Au", "Au", "Au", "Au", "Au", "Au", "Au", "Au", "Au", "Au", "Au", "Au", "Au", "Au", "Au", "Au", "Au", "Au", "Au", "Au", "Au", "Au", "Au", "Au", "Au", "Au", "Au", "Au", "Au", "Au", "Au", "Au", "Au", "Au", "Au", "Au", "Au", "Au"], "cell": [[8.748961, 0.0, -0.0], [0.0, 9.672341, 0.0], [-1.45816, 0.322411, 20.203903]], "positions": [[1.474496, 0.889188, 15.903014], [1.472455, 3.501271, 17.052538], [0.012107, 1.27836, 18.371809], [0.009896, 3.880504, 19.562474], [2.925532, 1.340649, 0.649553], [2.923322, 3.942793, 1.840217], [1.462973, 1.719882, 3.159488], [1.460933, 4.331966, 4.309012], [0.013176, 3.117841, 14.535569], [1.46879, 0.89803, 13.159774], [1.469209, 3.515287, 12.022887], [0.009664, 1.307419, 10.686783], [2.925765, 3.913735, 9.525243], [1.46622, 1.705866, 8.18914], [1.466639, 4.323123, 7.052253], [2.922253, 2.103312, 5.676458], [2.932656, 5.725358, 15.903014], [2.930615, 8.337442, 17.052538], [1.470267, 6.114531, 18.371809], [1.468057, 8.716675, 19.562474], [4.383692, 6.17682, 0.649553], [4.381482, 8.778964, 1.840217], [2.921134, 6.556053, 3.159488], [2.919093, 9.168136, 4.309012], [1.471336, 7.954012, 14.535569], [2.92695, 5.734201, 13.159774], [2.927369, 8.351458, 12.022887], [1.467824, 6.143589, 10.686783], [4.383925, 8.749905, 9.525243], [2.92438, 6.542037, 8.18914], [2.924799, 9.159294, 7.052253], [4.380413, 6.939483, 5.676458], [4.390816, 0.889188, 15.903014], [4.388776, 3.501271, 17.052538], [2.928428, 1.27836, 18.371809], [2.926217, 3.880504, 19.562474], [5.841853, 1.340649, 0.649553], [5.839642, 3.942793, 1.840217], [4.379294, 1.719882, 3.159488], [4.377253, 4.331966, 4.309012], [2.929496, 3.117841, 14.535569], [4.38511, 0.89803, 13.159774], [4.385529, 3.515287, 12.022887], [2.925984, 1.307419, 10.686783], [5.842086, 3.913735, 9.525243], [4.382541, 1.705866, 8.18914], [4.382959, 4.323123, 7.052253], [5.838574, 2.103312, 5.676458], [5.848977, 5.725358, 15.903014], [5.846936, 8.337442, 17.052538], [4.386588, 6.114531, 18.371809], [4.384377, 8.716675, 19.562474], [7.300013, 6.17682, 0.649553], [7.297802, 8.778964, 1.840217], [5.837454, 6.556053, 3.159488], [5.835413, 9.168136, 4.309012], [4.387656, 7.954012, 14.535569], [5.84327, 5.734201, 13.159774], [5.843689, 8.351458, 12.022887], [4.384144, 6.143589, 10.686783], [7.300246, 8.749905, 9.525243], [5.840701, 6.542037, 8.18914], [5.84112, 9.159294, 7.052253], [7.296734, 6.939483, 5.676458], [7.307137, 0.889188, 15.903014], [7.305096, 3.501271, 17.052538], [5.844748, 1.27836, 18.371809], [5.842537, 3.880504, 19.562474], [0.009212, 1.340649, 0.649553], [0.007001, 3.942793, 1.840217], [7.295614, 1.719882, 3.159488], [7.293574, 4.331966, 4.309012], [5.845817, 3.117841, 14.535569], [7.301431, 0.89803, 13.159774], [7.30185, 3.515287, 12.022887], [5.842305, 1.307419, 10.686783], [0.009445, 3.913735, 9.525243], [7.298861, 1.705866, 8.18914], [7.29928, 4.323123, 7.052253], [0.005933, 2.103312, 5.676458], [0.016336, 5.725358, 15.903014], [0.014295, 8.337442, 17.052538], [7.302908, 6.114531, 18.371809], [7.300698, 8.716675, 19.562474], [1.467372, 6.17682, 0.649553], [1.465161, 8.778964, 1.840217], [0.004813, 6.556053, 3.159488], [0.002772, 9.168136, 4.309012], [7.303977, 7.954012, 14.535569], [0.010629, 5.734201, 13.159774], [0.011048, 8.351458, 12.022887], [7.300465, 6.143589, 10.686783], [1.467605, 8.749905, 9.525243], [0.00806, 6.542037, 8.18914], [0.008479, 9.159294, 7.052253], [1.464093, 6.939483, 5.676458]]}, "relaxed_by_dft_angstrom": {"symbols": ["Au", "Au", "Au", "Au", "Au", "Au", "Au", "Au", "Au", "Au", "Au", "Au", "Au", "Au", "Au", "Au", "Au", "Au", "Au", "Au", "Au", "Au", "Au", "Au", "Au", "Au", "Au", "Au", "Au", "Au", "Au", "Au", "Au", "Au", "Au", "Au", "Au", "Au", "Au", "Au", "Au", "Au", "Au", "Au", "Au", "Au", "Au", "Au", "Au", "Au", "Au", "Au", "Au", "Au", "Au", "Au", "Au", "Au", "Au", "Au", "Au", "Au", "Au", "Au", "Au", "Au", "Au", "Au", "Au", "Au", "Au", "Au", "Au", "Au", "Au", "Au", "Au", "Au", "Au", "Au", "Au", "Au", "Au", "Au", "Au", "Au", "Au", "Au", "Au", "Au", "Au", "Au", "Au", "Au", "Au", "Au"], "cell": [[8.748961, 0.0, 0.0], [0.0, 9.672341, 0.0], [-1.45816, 0.322411, 20.203903]], "positions": [[1.462733, 0.82337, 15.901835], [1.465332, 3.448402, 17.048125], [0.008065, 1.247848, 18.374719], [0.009498, 3.867455, 19.557189], [2.92593, 1.353698, 0.654838], [2.927363, 3.973306, 1.837307], [1.470097, 1.772751, 3.163901], [1.472696, 4.397784, 4.310191], [0.010022, 3.039723, 14.536268], [1.473554, 0.843399, 13.15572], [1.470501, 3.47619, 12.028495], [0.010741, 1.298794, 10.679949], [2.924688, 3.92236, 9.532078], [1.464928, 1.744964, 8.183531], [1.461875, 4.377754, 7.056307], [2.925407, 2.181431, 5.675758], [2.920893, 5.65954, 15.901835], [2.923492, 8.284573, 17.048125], [1.466226, 6.084018, 18.374719], [1.467659, 8.703626, 19.557189], [4.384091, 6.189869, 0.654838], [4.385524, 8.809476, 1.837307], [2.928257, 6.608922, 3.163901], [2.930856, 9.233954, 4.310191], [1.468182, 7.875893, 14.536268], [2.931714, 5.67957, 13.15572], [2.928662, 8.31236, 12.028495], [1.468901, 6.134964, 10.679949], [4.382848, 8.75853, 9.532078], [2.923088, 6.581134, 8.183531], [2.920035, 9.213925, 7.056307], [4.383567, 7.017601, 5.675758], [4.379053, 0.82337, 15.901835], [4.381652, 3.448402, 17.048125], [2.924386, 1.247848, 18.374719], [2.925819, 3.867455, 19.557189], [5.842251, 1.353698, 0.654838], [5.843684, 3.973306, 1.837307], [4.386417, 1.772751, 3.163901], [4.389017, 4.397784, 4.310191], [2.926343, 3.039723, 14.536268], [4.389874, 0.843399, 13.15572], [4.386822, 3.47619, 12.028495], [2.927061, 1.298794, 10.679949], [5.841008, 3.92236, 9.532078], [4.381248, 1.744964, 8.183531], [4.378195, 4.377754, 7.056307], [5.841727, 2.181431, 5.675758], [5.837213, 5.65954, 15.901835], [5.839812, 8.284573, 17.048125], [4.382546, 6.084018, 18.374719], [4.383979, 8.703626, 19.557189], [7.300411, 6.189869, 0.654838], [7.301844, 8.809476, 1.837307], [5.844578, 6.608922, 3.163901], [5.847177, 9.233954, 4.310191], [4.384503, 7.875893, 14.536268], [5.848035, 5.67957, 13.15572], [5.844982, 8.31236, 12.028495], [4.385221, 6.134964, 10.679949], [7.299168, 8.75853, 9.532078], [5.839408, 6.581134, 8.183531], [5.836355, 9.213925, 7.056307], [7.299887, 7.017601, 5.675758], [7.295373, 0.82337, 15.901835], [7.297973, 3.448402, 17.048125], [5.840706, 1.247848, 18.374719], [5.842139, 3.867455, 19.557189], [0.00961, 1.353698, 0.654838], [0.011043, 3.973306, 1.837307], [7.302738, 1.772751, 3.163901], [7.305337, 4.397784, 4.310191], [5.842663, 3.039723, 14.536268], [7.306195, 0.843399, 13.15572], [7.303142, 3.47619, 12.028495], [5.843382, 1.298794, 10.679949], [0.008368, 3.92236, 9.532078], [7.297568, 1.744964, 8.183531], [7.294516, 4.377754, 7.056307], [0.009086, 2.181431, 5.675758], [0.004572, 5.65954, 15.901835], [0.007172, 8.284573, 17.048125], [7.298866, 6.084018, 18.374719], [7.300299, 8.703626, 19.557189], [1.46777, 6.189869, 0.654838], [1.469203, 8.809476, 1.837307], [0.011937, 6.608922, 3.163901], [0.014536, 9.233954, 4.310191], [7.300823, 7.875893, 14.536268], [0.015394, 5.67957, 13.15572], [0.012341, 8.31236, 12.028495], [7.301542, 6.134964, 10.679949], [1.466528, 8.75853, 9.532078], [0.006767, 6.581134, 8.183531], [0.003715, 9.213925, 7.056307], [1.467247, 7.017601, 5.675758]]}}, {"cell": "Σ11(113) tilt boundary with one F", "site": "in place of one Au, 0.6 Å from site 1, with like sites only 2.75 Å apart, 11 neighbours at 2.29–3.27 Å and the next at 3.71", "energy_from_the_grain_eV": -0.124, "k_mesh": [4, 4, 2], "energy_eV": -1251339.682425908, "stress_GPa": [[1.7804, 0.0034, -0.0462], [0.0034, 1.3412, -0.133], [-0.0462, -0.133, 0.6992]], "total_site_moment_bohr_magnetons": 0.0, "start_made_by": "relaxation in the learned potential PET-OMat", "start_angstrom": {"symbols": ["Au", "Au", "Au", "Au", "Au", "Au", "Au", "Au", "Au", "Au", "Au", "Au", "Au", "Au", "Au", "Au", "Au", "Au", "Au", "Au", "Au", "Au", "Au", "Au", "Au", "Au", "Au", "Au", "Au", "Au", "Au", "Au", "Au", "Au", "Au", "Au", "Au", "Au", "Au", "Au", "Au", "Au", "Au", "Au", "Au", "Au", "F", "Au", "Au", "Au", "Au", "Au", "Au", "Au", "Au", "Au", "Au", "Au", "Au", "Au", "Au", "Au", "Au", "Au", "Au", "Au", "Au", "Au", "Au", "Au", "Au", "Au", "Au", "Au", "Au", "Au", "Au", "Au", "Au", "Au", "Au", "Au", "Au", "Au", "Au", "Au", "Au", "Au", "Au", "Au", "Au", "Au", "Au", "Au", "Au", "Au"], "cell": [[8.748961, 0.0, 0.0], [0.0, 9.672341, 0.0], [-1.45816, 0.322411, 20.203903]], "positions": [[1.458556, 0.815105, 15.906281], [1.46649, 3.442614, 17.059747], [0.007759, 1.24518, 18.384059], [0.018232, 3.866253, 19.5826], [2.930908, 1.350341, 0.668294], [2.941958, 3.967638, 1.878032], [1.470757, 1.767473, 3.171037], [1.487347, 4.385297, 4.339552], [0.005322, 3.027536, 14.560809], [1.477016, 0.838702, 13.15511], [1.46969, 3.470879, 12.036605], [0.011668, 1.317213, 10.691105], [2.95039, 3.946236, 9.472556], [1.478805, 1.776973, 8.190993], [1.492315, 4.396508, 7.076599], [2.911595, 2.162967, 5.683785], [2.91662, 5.651165, 15.904822], [2.921255, 8.276434, 17.053368], [1.466059, 6.079026, 18.386803], [1.469003, 8.698851, 19.566609], [4.385702, 6.186916, 0.676546], [4.390345, 8.800108, 1.848773], [2.943457, 6.586187, 3.205855], [2.915, 9.230369, 4.310463], [1.465202, 7.867828, 14.53915], [2.933007, 5.676223, 13.151012], [2.930951, 8.311623, 12.027473], [1.474313, 6.123333, 10.672274], [4.383964, 8.754063, 9.541873], [2.936329, 6.590313, 8.177287], [2.918101, 9.25221, 7.088291], [4.386689, 7.168098, 5.693037], [4.374041, 0.815558, 15.89912], [4.378797, 3.440303, 17.05112], [2.925454, 1.244068, 18.381546], [2.92812, 3.866484, 19.576165], [5.842825, 1.349827, 0.668512], [5.836105, 3.967457, 1.878292], [4.392214, 1.754195, 3.189443], [4.39504, 4.360266, 4.376428], [2.926253, 3.036521, 14.529268], [4.390718, 0.848188, 13.147041], [4.387205, 3.478347, 11.998845], [2.941038, 1.318516, 10.659106], [5.816051, 3.946786, 9.471573], [4.381805, 1.854299, 8.132901], [4.377585, 4.64152, 6.695308], [5.860901, 2.16216, 5.683497], [5.831944, 5.649771, 15.905115], [5.83761, 8.275933, 17.054472], [4.381639, 6.078406, 18.386302], [4.386966, 8.698021, 19.566086], [7.299374, 6.179357, 0.679692], [7.308942, 8.796218, 1.848041], [5.839646, 6.586437, 3.205967], [5.878467, 9.229735, 4.310425], [4.38146, 7.870837, 14.535434], [5.846413, 5.676133, 13.150961], [5.843491, 8.311323, 12.02731], [4.386403, 6.118696, 10.659321], [7.309002, 8.777583, 9.554442], [5.829709, 6.589989, 8.176408], [5.836034, 9.252879, 7.088598], [7.293788, 7.010473, 5.703719], [7.287998, 0.817366, 15.906456], [7.292294, 3.443307, 17.070877], [5.839669, 1.244486, 18.382751], [5.83511, 3.865996, 19.58122], [0.012231, 1.350175, 0.663066], [0.014364, 3.968272, 1.858302], [7.314063, 1.766736, 3.170898], [7.302929, 4.384853, 4.339001], [5.837952, 3.03748, 14.532205], [7.303189, 0.838418, 13.155084], [7.303085, 3.471349, 12.036224], [5.831641, 1.318526, 10.658696], [0.009618, 3.928939, 9.534652], [7.285213, 1.777988, 8.190479], [7.265246, 4.397047, 7.076033], [0.012073, 2.219334, 5.697943], [-0.000417, 5.650596, 15.907017], [0.002889, 8.276713, 17.056578], [7.298302, 6.075067, 18.387654], [7.301872, 8.694293, 19.569658], [1.472426, 6.180007, 0.679973], [1.471775, 8.796559, 1.847996], [0.017024, 6.597123, 3.193584], [0.022586, 9.228102, 4.332281], [7.29665, 7.867704, 14.539247], [0.015032, 5.668556, 13.155591], [0.012865, 8.299347, 12.03559], [7.298622, 6.123694, 10.67129], [1.458978, 8.777508, 9.55441], [0.009231, 6.593811, 8.190346], [0.002168, 9.240569, 7.075712], [1.479745, 7.009715, 5.703949]]}, "relaxed_by_dft_angstrom": {"symbols": ["Au", "Au", "Au", "Au", "Au", "Au", "Au", "Au", "Au", "Au", "Au", "Au", "Au", "Au", "Au", "Au", "Au", "Au", "Au", "Au", "Au", "Au", "Au", "Au", "Au", "Au", "Au", "Au", "Au", "Au", "Au", "Au", "Au", "Au", "Au", "Au", "Au", "Au", "Au", "Au", "Au", "Au", "Au", "Au", "Au", "Au", "F", "Au", "Au", "Au", "Au", "Au", "Au", "Au", "Au", "Au", "Au", "Au", "Au", "Au", "Au", "Au", "Au", "Au", "Au", "Au", "Au", "Au", "Au", "Au", "Au", "Au", "Au", "Au", "Au", "Au", "Au", "Au", "Au", "Au", "Au", "Au", "Au", "Au", "Au", "Au", "Au", "Au", "Au", "Au", "Au", "Au", "Au", "Au", "Au", "Au"], "cell": [[8.748961, 0.0, 0.0], [0.0, 9.672341, 0.0], [-1.45816, 0.322411, 20.203903]], "positions": [[1.466196, 0.819492, 15.90229], [1.468747, 3.439561, 17.060929], [0.007468, 1.241445, 18.381656], [0.019907, 3.861493, 19.587752], [2.930791, 1.350063, 0.670339], [2.942788, 3.973885, 1.890164], [1.471104, 1.775157, 3.171471], [1.480543, 4.390791, 4.342114], [0.005456, 3.036809, 14.554285], [1.469885, 0.84388, 13.149887], [1.467072, 3.476011, 12.02614], [0.010074, 1.318571, 10.674418], [2.953282, 3.950885, 9.464639], [1.481229, 1.771895, 8.187152], [1.515125, 4.387422, 7.072533], [2.909603, 2.150104, 5.694728], [2.922509, 5.650706, 15.9117], [2.923576, 8.276059, 17.056427], [1.465999, 6.073627, 18.386546], [1.467712, 8.696671, 19.565973], [4.385426, 6.190435, 0.674551], [4.38841, 8.801445, 1.852769], [2.944785, 6.588213, 3.207851], [2.905072, 9.226088, 4.316701], [1.466353, 7.873838, 14.540316], [2.931485, 5.678616, 13.159243], [2.928461, 8.31213, 12.03196], [1.471454, 6.126074, 10.677669], [4.384753, 8.750633, 9.547574], [2.938968, 6.577227, 8.18742], [2.921367, 9.236583, 7.094655], [4.388083, 7.16915, 5.694488], [4.378514, 0.817674, 15.899214], [4.379677, 3.436055, 17.059498], [2.925199, 1.242867, 18.38286], [2.926053, 3.864295, 19.587869], [5.841148, 1.351575, 0.671997], [5.831355, 3.97365, 1.893718], [4.389244, 1.743878, 3.199031], [4.391824, 4.335016, 4.374934], [2.927444, 3.043356, 14.525904], [4.387424, 0.850731, 13.147105], [4.386233, 3.483279, 11.997008], [2.937485, 1.320237, 10.659508], [5.813699, 3.951763, 9.460649], [4.38431, 1.849099, 8.132047], [4.379677, 4.738175, 6.630533], [5.865795, 2.151343, 5.695861], [5.83698, 5.647522, 15.911947], [5.839935, 8.274778, 17.055226], [4.381376, 6.073072, 18.387703], [4.384592, 8.696762, 19.565339], [7.298102, 6.180282, 0.67527], [7.302901, 8.800217, 1.845382], [5.833983, 6.58844, 3.205951], [5.877742, 9.22609, 4.317933], [4.383207, 7.875973, 14.541379], [5.842489, 5.676422, 13.158759], [5.842517, 8.31064, 12.032093], [4.384085, 6.119071, 10.669889], [7.307042, 8.771143, 9.54948], [5.829884, 6.579865, 8.188103], [5.844079, 9.239283, 7.094864], [7.29678, 7.003852, 5.703238], [7.293502, 0.81816, 15.900306], [7.294413, 3.440248, 17.073883], [5.840173, 1.242629, 18.382029], [5.83112, 3.862309, 19.592329], [0.011782, 1.348071, 0.662006], [0.013518, 3.971606, 1.860533], [7.308787, 1.774439, 3.173812], [7.302096, 4.392449, 4.341562], [5.8403, 3.041627, 14.531894], [7.302952, 0.843555, 13.148348], [7.30243, 3.475554, 12.02395], [5.831275, 1.320737, 10.658574], [0.01064, 3.933846, 9.519748], [7.28759, 1.773883, 8.187737], [7.254613, 4.389038, 7.070366], [0.013465, 2.206221, 5.692385], [0.004019, 5.651789, 15.90973], [0.005668, 8.277488, 17.056057], [7.299519, 6.068406, 18.389332], [7.300051, 8.691077, 19.566712], [1.474507, 6.180896, 0.676387], [1.471621, 8.79997, 1.846335], [0.014409, 6.604565, 3.182821], [0.016808, 9.231273, 4.326248], [7.299304, 7.872024, 14.541004], [0.012065, 5.673123, 13.157903], [0.009983, 8.303117, 12.030385], [7.297449, 6.12499, 10.676302], [1.461947, 8.770118, 9.549287], [0.010653, 6.578793, 8.184317], [0.007764, 9.228255, 7.074749], [1.477388, 7.003966, 5.702357]]}}, {"cell": "Σ11(113) tilt boundary with one F", "site": "in place of one Au, 0.1 Å from site 4, with like sites only 2.86 Å apart, 12 neighbours at 2.81–2.97 Å and the next at 4.06", "energy_from_the_grain_eV": -0.019, "k_mesh": [4, 4, 2], "energy_eV": -1251339.5737380795, "stress_GPa": [[1.8986, -0.0015, -0.0593], [-0.0015, 1.5037, -0.0806], [-0.0593, -0.0806, 0.7844]], "total_site_moment_bohr_magnetons": 0.0, "start_made_by": "relaxation in the learned potential PET-OMat", "start_angstrom": {"symbols": ["Au", "Au", "Au", "Au", "Au", "Au", "Au", "Au", "Au", "Au", "Au", "Au", "F", "Au", "Au", "Au", "Au", "Au", "Au", "Au", "Au", "Au", "Au", "Au", "Au", "Au", "Au", "Au", "Au", "Au", "Au", "Au", "Au", "Au", "Au", "Au", "Au", "Au", "Au", "Au", "Au", "Au", "Au", "Au", "Au", "Au", "Au", "Au", "Au", "Au", "Au", "Au", "Au", "Au", "Au", "Au", "Au", "Au", "Au", "Au", "Au", "Au", "Au", "Au", "Au", "Au", "Au", "Au", "Au", "Au", "Au", "Au", "Au", "Au", "Au", "Au", "Au", "Au", "Au", "Au", "Au", "Au", "Au", "Au", "Au", "Au", "Au", "Au", "Au", "Au", "Au", "Au", "Au", "Au", "Au", "Au"], "cell": [[8.748961, 0.0, 0.0], [0.0, 9.672341, 0.0], [-1.45816, 0.322411, 20.203903]], "positions": [[1.458511, 0.800844, 15.891451], [1.466422, 3.431529, 17.039772], [0.008881, 1.243734, 18.37781], [0.014133, 3.873459, 19.563936], [2.928366, 1.371112, 0.662778], [2.931897, 3.998607, 1.844846], [1.4761, 1.807391, 3.183418], [1.480174, 4.437808, 4.323869], [-0.000805, 3.002835, 14.542394], [1.483954, 0.81914, 13.136735], [1.480016, 3.456265, 11.997742], [0.028647, 1.300306, 10.675996], [2.926012, 3.925231, 9.50001], [1.471558, 1.773686, 8.193069], [1.471336, 4.407079, 7.081715], [2.928937, 2.245743, 5.70733], [2.91636, 5.639903, 15.888754], [2.920677, 8.26888, 17.044506], [1.466713, 6.079857, 18.3721], [1.469469, 8.710657, 19.560113], [4.386952, 6.207401, 0.657924], [4.389653, 8.836589, 1.846327], [2.932933, 6.645518, 3.172545], [2.935625, 9.274379, 4.322434], [1.464066, 7.849561, 14.526885], [2.932606, 5.627803, 13.133079], [2.928637, 8.265543, 12.027837], [1.486388, 6.103017, 10.665068], [4.374891, 8.765431, 9.550149], [2.924434, 6.603193, 8.195246], [2.920959, 9.268804, 7.066213], [4.380488, 7.055267, 5.697947], [4.373927, 0.801379, 15.891246], [4.376859, 3.432722, 17.042529], [2.925149, 1.244946, 18.373172], [2.929037, 3.873491, 19.55849], [5.845492, 1.371506, 0.667348], [5.846725, 3.997076, 1.853609], [4.390014, 1.807078, 3.183276], [4.392344, 4.437157, 4.32417], [2.924244, 3.012345, 14.514245], [4.37813, 0.820371, 13.136816], [4.378627, 3.456488, 11.996515], [2.928061, 1.346733, 10.653352], [5.798395, 3.921067, 9.531588], [4.380142, 1.77295, 8.193398], [4.368996, 4.406177, 7.082966], [5.844874, 2.216705, 5.70111], [5.830262, 5.633312, 15.893216], [5.834944, 8.266454, 17.047326], [4.383319, 6.079705, 18.373282], [4.385975, 8.711239, 19.561745], [7.302518, 6.206903, 0.662366], [7.304669, 8.834173, 1.853158], [5.847123, 6.640766, 3.176884], [5.848248, 9.264536, 4.330084], [4.380696, 7.849612, 14.527228], [5.844636, 5.640731, 13.141268], [5.853047, 8.295741, 12.038109], [4.370697, 6.101854, 10.664621], [7.299821, 8.755194, 9.553753], [5.82542, 6.586126, 8.206902], [5.848855, 9.222983, 7.076926], [7.301063, 7.034827, 5.693652], [7.290752, 0.794498, 15.906031], [7.295245, 3.433989, 17.063285], [5.838199, 1.244966, 18.37736], [5.842355, 3.874427, 19.569938], [0.008729, 1.37133, 0.667841], [0.015141, 3.996572, 1.853688], [7.307256, 1.803455, 3.193734], [7.310973, 4.432773, 4.332057], [5.847932, 3.003932, 14.54292], [7.305324, 0.829653, 13.157275], [7.304797, 3.450207, 12.006485], [5.828212, 1.30042, 10.676043], [0.05658, 3.921423, 9.531694], [7.300368, 1.767068, 8.206051], [7.295251, 4.399491, 7.089805], [0.012864, 2.216547, 5.700822], [0.002185, 5.632386, 15.893798], [0.005952, 8.265881, 17.046495], [7.298631, 6.080541, 18.373763], [7.301105, 8.710124, 19.563781], [1.468994, 6.207298, 0.659592], [1.471781, 8.837133, 1.846871], [0.018001, 6.641167, 3.177304], [0.022723, 9.265181, 4.330303], [7.29688, 7.832573, 14.535376], [0.0204, 5.640828, 13.14214], [0.002844, 8.295286, 12.037954], [7.303557, 6.105047, 10.67722], [1.476218, 8.766253, 9.549997], [0.023893, 6.586406, 8.20686], [-0.007238, 9.223455, 7.077234], [1.473089, 7.056365, 5.697964]]}, "relaxed_by_dft_angstrom": {"symbols": ["Au", "Au", "Au", "Au", "Au", "Au", "Au", "Au", "Au", "Au", "Au", "Au", "F", "Au", "Au", "Au", "Au", "Au", "Au", "Au", "Au", "Au", "Au", "Au", "Au", "Au", "Au", "Au", "Au", "Au", "Au", "Au", "Au", "Au", "Au", "Au", "Au", "Au", "Au", "Au", "Au", "Au", "Au", "Au", "Au", "Au", "Au", "Au", "Au", "Au", "Au", "Au", "Au", "Au", "Au", "Au", "Au", "Au", "Au", "Au", "Au", "Au", "Au", "Au", "Au", "Au", "Au", "Au", "Au", "Au", "Au", "Au", "Au", "Au", "Au", "Au", "Au", "Au", "Au", "Au", "Au", "Au", "Au", "Au", "Au", "Au", "Au", "Au", "Au", "Au", "Au", "Au", "Au", "Au", "Au", "Au"], "cell": [[8.748961, 0.0, 0.0], [0.0, 9.672341, 0.0], [-1.45816, 0.322411, 20.203903]], "positions": [[1.463305, 0.808045, 15.888963], [1.467928, 3.434735, 17.045045], [0.007383, 1.246345, 18.373157], [0.010964, 3.872323, 19.56703], [2.927841, 1.368234, 0.657458], [2.930515, 3.993987, 1.855106], [1.475437, 1.805934, 3.179429], [1.480785, 4.433159, 4.339646], [0.003818, 3.018074, 14.536865], [1.480509, 0.828791, 13.133338], [1.481435, 3.467356, 11.992549], [0.027318, 1.303154, 10.672526], [2.926824, 3.91122, 9.462634], [1.472499, 1.770818, 8.194442], [1.479284, 4.399377, 7.09785], [2.929057, 2.232633, 5.709478], [2.921369, 5.646887, 15.895818], [2.923161, 8.273688, 17.04885], [1.466512, 6.078976, 18.376575], [1.466988, 8.707153, 19.561521], [4.386402, 6.201672, 0.659498], [4.38682, 8.830939, 1.843439], [2.931169, 6.639884, 3.173905], [2.934581, 9.270371, 4.321747], [1.466587, 7.857834, 14.529547], [2.928923, 5.638705, 13.140947], [2.927536, 8.270117, 12.027513], [1.491581, 6.091524, 10.663089], [4.375221, 8.763805, 9.549202], [2.925363, 6.602133, 8.20018], [2.924035, 9.262255, 7.067052], [4.383449, 7.046994, 5.700031], [4.378275, 0.808029, 15.88877], [4.378205, 3.435731, 17.047161], [2.924406, 1.242725, 18.372809], [2.926209, 3.870142, 19.565669], [5.846263, 1.367044, 0.662284], [5.842772, 3.992153, 1.859413], [4.38749, 1.804971, 3.178578], [4.385044, 4.432515, 4.341603], [2.925975, 3.025059, 14.516669], [4.377325, 0.828091, 13.133271], [4.372928, 3.466282, 11.990166], [2.926485, 1.352825, 10.651618], [5.797488, 3.92069, 9.533303], [4.380461, 1.770341, 8.195496], [4.369366, 4.398058, 7.099777], [5.845586, 2.210112, 5.698608], [5.836067, 5.64151, 15.895727], [5.838408, 8.27024, 17.051134], [4.38253, 6.078907, 18.376381], [4.385597, 8.708907, 19.562657], [7.302086, 6.200762, 0.665546], [7.304272, 8.829491, 1.850652], [5.844241, 6.634518, 3.176686], [5.845645, 9.261489, 4.324827], [4.383936, 7.858166, 14.529038], [5.83894, 5.649963, 13.141112], [5.847828, 8.296224, 12.030346], [4.360524, 6.092846, 10.663109], [7.300816, 8.754931, 9.548106], [5.826218, 6.582423, 8.210222], [5.849822, 9.221467, 7.074959], [7.303, 7.03184, 5.6962], [7.296489, 0.80066, 15.898391], [7.296552, 3.43995, 17.056547], [5.840237, 1.245993, 18.370152], [5.839779, 3.87169, 19.571692], [0.009144, 1.368789, 0.66378], [0.01549, 3.991976, 1.858686], [7.305618, 1.800768, 3.188131], [7.307445, 4.430644, 4.332038], [5.846008, 3.01757, 14.536621], [7.302461, 0.835387, 13.145985], [7.30276, 3.460082, 12.004297], [5.826587, 1.304015, 10.672296], [0.056184, 3.920403, 9.535517], [7.301034, 1.763874, 8.203241], [7.298253, 4.394982, 7.092221], [0.012464, 2.211555, 5.698987], [0.006045, 5.642337, 15.897189], [0.007487, 8.270393, 17.050508], [7.297531, 6.080336, 18.378196], [7.299327, 8.709594, 19.565752], [1.469313, 6.201424, 0.66228], [1.472458, 8.832511, 1.845228], [0.017518, 6.63548, 3.177823], [0.020684, 9.262954, 4.325591], [7.298678, 7.84361, 14.532476], [0.018117, 5.65167, 13.142769], [0.00703, 8.296525, 12.031132], [7.301247, 6.10899, 10.677138], [1.477275, 8.762965, 9.550586], [0.024739, 6.581805, 8.209437], [-0.000394, 9.221587, 7.07479], [1.473925, 7.049503, 5.700227]]}}, {"cell": "Σ11(113) tilt boundary with one F", "site": "in place of one Au, 0.0 Å from site 2, with like sites only 2.92 Å apart, 12 neighbours at 2.78–2.95 Å and the next at 4.06", "energy_from_the_grain_eV": 0.084, "k_mesh": [4, 4, 2], "energy_eV": -1251339.4754086982, "stress_GPa": [[1.9231, 0.001, -0.057], [0.001, 1.5432, -0.1265], [-0.057, -0.1265, 0.6709]], "total_site_moment_bohr_magnetons": 0.0, "start_made_by": "relaxation in the learned potential PET-OMat", "start_angstrom": {"symbols": ["Au", "F", "Au", "Au", "Au", "Au", "Au", "Au", "Au", "Au", "Au", "Au", "Au", "Au", "Au", "Au", "Au", "Au", "Au", "Au", "Au", "Au", "Au", "Au", "Au", "Au", "Au", "Au", "Au", "Au", "Au", "Au", "Au", "Au", "Au", "Au", "Au", "Au", "Au", "Au", "Au", "Au", "Au", "Au", "Au", "Au", "Au", "Au", "Au", "Au", "Au", "Au", "Au", "Au", "Au", "Au", "Au", "Au", "Au", "Au", "Au", "Au", "Au", "Au", "Au", "Au", "Au", "Au", "Au", "Au", "Au", "Au", "Au", "Au", "Au", "Au", "Au", "Au", "Au", "Au", "Au", "Au", "Au", "Au", "Au", "Au", "Au", "Au", "Au", "Au", "Au", "Au", "Au", "Au", "Au", "Au"], "cell": [[8.748961, 0.0, 0.0], [0.0, 9.672341, 0.0], [-1.45816, 0.322411, 20.203903]], "positions": [[1.454712, 0.863476, 15.945222], [1.467066, 3.414564, 17.095049], [0.005517, 1.266428, 18.376591], [0.022963, 3.893915, 19.53507], [2.928085, 1.408314, 0.634637], [2.931426, 4.016624, 1.824021], [1.477305, 1.804844, 3.156245], [1.482268, 4.422342, 4.310165], [0.017499, 3.016027, 14.562402], [1.475658, 0.803798, 13.200944], [1.47074, 3.440734, 12.058588], [0.017981, 1.277844, 10.700784], [2.92371, 3.908601, 9.547628], [1.466261, 1.742121, 8.193121], [1.461471, 4.381108, 7.062677], [2.92873, 2.197364, 5.677008], [2.893754, 5.612197, 15.921755], [2.911345, 8.278016, 17.043831], [1.465269, 6.092935, 18.369816], [1.468579, 8.754016, 19.555081], [4.383193, 6.225941, 0.64289], [4.391284, 8.847256, 1.829903], [2.933118, 6.642652, 3.159337], [2.939029, 9.262484, 4.309167], [1.46448, 7.814457, 14.55299], [2.937917, 5.641931, 13.175802], [2.928612, 8.287549, 12.049953], [1.470218, 6.114456, 10.698109], [4.383354, 8.753965, 9.539731], [2.923083, 6.580373, 8.190578], [2.919437, 9.220528, 7.060383], [4.385734, 7.035213, 5.676895], [4.348131, 0.821031, 15.913606], [4.33321, 3.438581, 17.054527], [2.922405, 1.267127, 18.376818], [2.915737, 3.894517, 19.536743], [5.844522, 1.395243, 0.641129], [5.853966, 4.011254, 1.841751], [4.390988, 1.804553, 3.154111], [4.393824, 4.422974, 4.307121], [2.90981, 3.015444, 14.562614], [4.394765, 0.825862, 13.167789], [4.395595, 3.45839, 12.034404], [2.923899, 1.279218, 10.698904], [5.840807, 3.918576, 9.529135], [4.382235, 1.746197, 8.189798], [4.375139, 4.384657, 7.057248], [5.84604, 2.199034, 5.674866], [5.831966, 5.622645, 15.911635], [5.835746, 8.275995, 17.041244], [4.367277, 6.081461, 18.362788], [4.396169, 8.712711, 19.551725], [7.302543, 6.212455, 0.651454], [7.306858, 8.848388, 1.830297], [5.848501, 6.641256, 3.160153], [5.855901, 9.263098, 4.307393], [4.389513, 7.858433, 14.544907], [5.847753, 5.664712, 13.163147], [5.845942, 8.294566, 12.030793], [4.381741, 6.123282, 10.688289], [7.302797, 8.752589, 9.540253], [5.840081, 6.584928, 8.189758], [5.835582, 9.2221, 7.05775], [7.301901, 7.036773, 5.67694], [7.31052, 0.820562, 15.913187], [7.33992, 3.438305, 17.054118], [5.839069, 1.266984, 18.364732], [5.844171, 3.891644, 19.539667], [0.012685, 1.395195, 0.641545], [0.010549, 4.011083, 1.842316], [7.309408, 1.807398, 3.154061], [7.312793, 4.426546, 4.326111], [5.838243, 3.017105, 14.564077], [7.304494, 0.826564, 13.167824], [7.294214, 3.458359, 12.034073], [5.844367, 1.289956, 10.691409], [0.01441, 3.907509, 9.550147], [7.299715, 1.742747, 8.194848], [7.297897, 4.382219, 7.069428], [0.010812, 2.19564, 5.678392], [0.02105, 5.611617, 15.921491], [0.011438, 8.277562, 17.043824], [7.312109, 6.08178, 18.362798], [7.290175, 8.712504, 19.55207], [1.472355, 6.225122, 0.642863], [1.472968, 8.847103, 1.830474], [0.018544, 6.641128, 3.161123], [0.022368, 9.262182, 4.308739], [7.288047, 7.858908, 14.544701], [0.008345, 5.642165, 13.175483], [0.01472, 8.287268, 12.050712], [7.307378, 6.122383, 10.688021], [1.468571, 8.743717, 9.544451], [0.00961, 6.581278, 8.190236], [0.003818, 9.219837, 7.059775], [1.470378, 7.033112, 5.677887]]}, "relaxed_by_dft_angstrom": {"symbols": ["Au", "F", "Au", "Au", "Au", "Au", "Au", "Au", "Au", "Au", "Au", "Au", "Au", "Au", "Au", "Au", "Au", "Au", "Au", "Au", "Au", "Au", "Au", "Au", "Au", "Au", "Au", "Au", "Au", "Au", "Au", "Au", "Au", "Au", "Au", "Au", "Au", "Au", "Au", "Au", "Au", "Au", "Au", "Au", "Au", "Au", "Au", "Au", "Au", "Au", "Au", "Au", "Au", "Au", "Au", "Au", "Au", "Au", "Au", "Au", "Au", "Au", "Au", "Au", "Au", "Au", "Au", "Au", "Au", "Au", "Au", "Au", "Au", "Au", "Au", "Au", "Au", "Au", "Au", "Au", "Au", "Au", "Au", "Au", "Au", "Au", "Au", "Au", "Au", "Au", "Au", "Au", "Au", "Au", "Au", "Au"], "cell": [[8.748961, 0.0, 0.0], [0.0, 9.672341, 0.0], [-1.45816, 0.322411, 20.203903]], "positions": [[1.462679, 0.88223, 15.948853], [1.462392, 3.4217, 17.088973], [0.012152, 1.27079, 18.378777], [0.022577, 3.883788, 19.536608], [2.9273, 1.395415, 0.637485], [2.930697, 4.00614, 1.826003], [1.475382, 1.800125, 3.157978], [1.478036, 4.421565, 4.305321], [0.021668, 3.032561, 14.562375], [1.471911, 0.813116, 13.202936], [1.468513, 3.449585, 12.050685], [0.015483, 1.282526, 10.702236], [2.923359, 3.911267, 9.541974], [1.466306, 1.745261, 8.19452], [1.465938, 4.383595, 7.057443], [2.929977, 2.196233, 5.680495], [2.892401, 5.611365, 15.928712], [2.913122, 8.28123, 17.039006], [1.465729, 6.084193, 18.36996], [1.467621, 8.741462, 19.552965], [4.38403, 6.214957, 0.638272], [4.389012, 8.8401, 1.82919], [2.932182, 6.637568, 3.155445], [2.933836, 9.258871, 4.309065], [1.466497, 7.828932, 14.548799], [2.937703, 5.64827, 13.182412], [2.92623, 8.291129, 12.043969], [1.468741, 6.11675, 10.700902], [4.383315, 8.754357, 9.538365], [2.923344, 6.583017, 8.191481], [2.923628, 9.22268, 7.059459], [4.38702, 7.032653, 5.677501], [4.355219, 0.829762, 15.920965], [4.330455, 3.442466, 17.055725], [2.919029, 1.268982, 18.379027], [2.911189, 3.884307, 19.534221], [5.843226, 1.386066, 0.640312], [5.850769, 4.00669, 1.836989], [4.387887, 1.800648, 3.156814], [4.391273, 4.422943, 4.308255], [2.912545, 3.032667, 14.559223], [4.386862, 0.825929, 13.175465], [4.391564, 3.458219, 12.037294], [2.921503, 1.282944, 10.700551], [5.841568, 3.914762, 9.533832], [4.386053, 1.74464, 8.19343], [4.37926, 4.384239, 7.057799], [5.846695, 2.193837, 5.677344], [5.837169, 5.627403, 15.914232], [5.839342, 8.280241, 17.041459], [4.365884, 6.077517, 18.358045], [4.391243, 8.709225, 19.546302], [7.301749, 6.208651, 0.636826], [7.304906, 8.842577, 1.829149], [5.848135, 6.639357, 3.155026], [5.850791, 9.261986, 4.308537], [4.391007, 7.86745, 14.546319], [5.845901, 5.661867, 13.168308], [5.843661, 8.294034, 12.033006], [4.379043, 6.121951, 10.691929], [7.299854, 8.753492, 9.537481], [5.842192, 6.578409, 8.195167], [5.840743, 9.216607, 7.058584], [7.303553, 7.033598, 5.674308], [7.318912, 0.830481, 15.921014], [7.347078, 3.443197, 17.058996], [5.83975, 1.266503, 18.36521], [5.841439, 3.886667, 19.538276], [0.011302, 1.385729, 0.640713], [0.008124, 4.006096, 1.837023], [7.305981, 1.805441, 3.15192], [7.30813, 4.426416, 4.320664], [5.841361, 3.022637, 14.570353], [7.304573, 0.825437, 13.175097], [7.2963, 3.457507, 12.036972], [5.84227, 1.286912, 10.702341], [0.01258, 3.912134, 9.542124], [7.299002, 1.742169, 8.197289], [7.301543, 4.381837, 7.064935], [0.011031, 2.19562, 5.679632], [0.030587, 5.615382, 15.928055], [0.016781, 8.283628, 17.042028], [7.315334, 6.077532, 18.359111], [7.292704, 8.709544, 19.546385], [1.471135, 6.21465, 0.639443], [1.470737, 8.840465, 1.829591], [0.015343, 6.639508, 3.155531], [0.017375, 9.262551, 4.309655], [7.293626, 7.869086, 14.546371], [0.004632, 5.647571, 13.182482], [0.013264, 8.291225, 12.042687], [7.305997, 6.122122, 10.693695], [1.468446, 8.747313, 9.540058], [0.01052, 6.582233, 8.191745], [0.00897, 9.219918, 7.061264], [1.472403, 7.031201, 5.675296]]}}, {"cell": "clean Σ5(100) twist boundary", "k_mesh": [4, 4, 2], "energy_eV": -1316346.947718376, "stress_GPa": [[1.8846, -0.038, -0.0541], [-0.038, 1.7833, 0.018], [-0.0541, 0.018, 0.1908]], "total_site_moment_bohr_magnetons": 0.0, "start_made_by": "relaxation in the learned potential PET-OMat", "start_angstrom": {"symbols": ["Au", "Au", "Au", "Au", "Au", "Au", "Au", "Au", "Au", "Au", "Au", "Au", "Au", "Au", "Au", "Au", "Au", "Au", "Au", "Au", "Au", "Au", "Au", "Au", "Au", "Au", "Au", "Au", "Au", "Au", "Au", "Au", "Au", "Au", "Au", "Au", "Au", "Au", "Au", "Au", "Au", "Au", "Au", "Au", "Au", "Au", "Au", "Au", "Au", "Au", "Au", "Au", "Au", "Au", "Au", "Au", "Au", "Au", "Au", "Au", "Au", "Au", "Au", "Au", "Au", "Au", "Au", "Au", "Au", "Au", "Au", "Au", "Au", "Au", "Au", "Au", "Au", "Au", "Au", "Au", "Au", "Au", "Au", "Au", "Au", "Au", "Au", "Au", "Au", "Au", "Au", "Au", "Au", "Au", "Au", "Au", "Au", "Au", "Au", "Au"], "cell": [[8.748961, -2.91632, 0.0], [2.91632, 8.748961, 0.0], [1.749792, -0.583264, 21.268301]], "positions": [[10.52832, 2.248546, 17.20622], [4.685574, 2.324675, 16.860195], [4.673985, 5.31329, 17.206249], [7.675675, 2.337467, 17.205697], [10.43812, -0.601266, 17.205359], [11.928068, 3.802462, 19.191777], [6.127068, 3.735578, 19.197805], [9.05504, 0.870618, 19.289798], [3.24663, 0.924336, 19.188972], [3.276237, 3.7679, 19.193999], [0.018773, 0.001207, 0.010574], [10.527249, -0.582976, 21.277035], [10.520151, 2.338549, 21.267928], [2.93247, 2.913242, 0.02152], [2.925372, 5.834768, 0.012413], [1.524553, 1.449329, 2.097671], [10.176384, 1.483891, 2.09545], [10.205991, 4.327455, 2.100476], [4.397581, 4.381173, 1.99965], [7.325553, 1.516214, 2.091643], [2.9243, 3.003246, 4.083229], [3.014501, 5.853057, 4.08409], [5.776946, 2.914324, 4.083752], [8.778636, -0.061499, 4.0832], [8.767047, 2.927117, 4.429254], [2.695462, 1.97962, 14.71824], [10.855504, 3.252784, 14.71735], [4.333188, 4.31359, 14.71738], [6.668658, 2.67314, 14.717902], [9.053063, 0.868845, 15.063404], [4.685056, 2.32728, 12.633801], [4.145741, 6.396571, 12.731822], [9.364015, -1.114792, 12.734627], [8.74641, 2.862464, 12.725794], [11.046468, 1.177823, 12.729601], [9.642631, -3.206745, 10.644724], [9.058894, 0.871101, 10.633778], [2.635133, 2.047729, 10.646564], [10.817488, 3.204062, 10.642885], [4.393726, 4.380691, 10.655671], [8.767564, 2.924512, 8.655648], [2.406153, 4.073968, 8.559848], [4.706211, 2.389328, 8.563655], [4.088606, 6.366584, 8.554822], [9.30688, -1.14478, 8.557627], [10.757159, 3.272172, 6.571209], [4.399557, 4.382946, 6.226045], [6.783963, 2.578652, 6.571547], [9.119432, 0.938202, 6.572069], [2.597117, 1.999008, 6.572098], [4.695679, -0.667775, 17.20622], [10.518215, 5.240995, 16.860195], [7.590305, -0.519351, 17.206249], [1.843034, -0.578853, 17.205697], [7.521799, 5.231375, 17.205359], [6.095427, 0.886142, 19.191777], [9.043388, -2.097063, 19.197805], [6.138719, 6.703259, 19.289798], [9.079271, 3.840657, 19.188972], [9.108878, 6.684221, 19.193999], [5.851414, 2.917528, 0.010574], [7.610928, 5.249665, 21.277035], [4.68751, -0.577771, 21.267928], [8.765111, 5.829563, 0.02152], [5.841692, 0.002127, 0.012413], [7.357194, 4.36565, 2.097671], [4.343743, -1.432429, 2.09545], [4.37335, 1.411135, 2.100476], [7.313901, -1.451468, 1.99965], [4.409232, 7.348855, 2.091643], [8.756941, 5.919566, 4.083229], [5.930821, 0.020416, 4.08409], [11.609587, 5.830644, 4.083752], [5.862316, 5.771142, 4.0832], [2.934406, 0.010796, 4.429254], [8.528103, 4.89594, 14.71824], [5.022863, 0.336463, 14.71735], [7.249509, -1.519051, 14.71738], [9.584978, -3.159501, 14.717902], [6.136743, 6.701486, 15.063404], [10.517697, 5.2436, 12.633801], [7.062061, 0.56393, 12.731822], [6.447695, 4.717849, 12.734627], [2.913769, -0.053857, 12.725794], [5.213827, -1.738497, 12.729601], [6.72631, 2.625896, 10.644724], [6.142574, 6.703742, 10.633778], [8.467774, 4.96405, 10.646564], [4.984847, 0.287742, 10.642885], [7.310047, -1.45195, 10.655671], [2.934923, 0.008191, 8.655648], [5.322473, -1.758673, 8.559848], [10.538852, 5.305648, 8.563655], [7.004926, 0.533943, 8.554822], [6.39056, 4.687861, 8.557627], [4.924518, 0.355851, 6.571209], [7.315878, -1.449695, 6.226045], [3.867642, 8.411293, 6.571547], [6.203112, 6.770843, 6.572069], [8.429758, 4.915328, 6.572098]]}, "relaxed_by_dft_angstrom": {"symbols": ["Au", "Au", "Au", "Au", "Au", "Au", "Au", "Au", "Au", "Au", "Au", "Au", "Au", "Au", "Au", "Au", "Au", "Au", "Au", "Au", "Au", "Au", "Au", "Au", "Au", "Au", "Au", "Au", "Au", "Au", "Au", "Au", "Au", "Au", "Au", "Au", "Au", "Au", "Au", "Au", "Au", "Au", "Au", "Au", "Au", "Au", "Au", "Au", "Au", "Au", "Au", "Au", "Au", "Au", "Au", "Au", "Au", "Au", "Au", "Au", "Au", "Au", "Au", "Au", "Au", "Au", "Au", "Au", "Au", "Au", "Au", "Au", "Au", "Au", "Au", "Au", "Au", "Au", "Au", "Au", "Au", "Au", "Au", "Au", "Au", "Au", "Au", "Au", "Au", "Au", "Au", "Au", "Au", "Au", "Au", "Au", "Au", "Au", "Au", "Au"], "cell": [[8.748961, -2.91632, 0.0], [2.91632, 8.748961, 0.0], [1.749792, -0.583264, 21.268301]], "positions": [[10.526207, 2.264002, 17.208182], [4.684093, 2.327112, 16.847706], [4.674184, 5.304876, 17.207951], [7.659124, 2.337966, 17.210229], [10.451172, -0.59909, 17.207412], [11.932421, 3.810074, 19.191038], [6.125629, 3.748337, 19.205041], [9.05925, 0.8701, 19.289341], [3.245659, 0.915497, 19.188831], [3.271506, 3.769402, 19.191925], [0.018774, 0.001207, 0.010574], [10.532606, -0.584734, 21.27878], [10.524332, 2.340078, 21.271041], [2.928289, 2.911713, 0.018408], [2.920015, 5.836526, 0.010669], [1.5202, 1.441717, 2.098411], [10.181115, 1.48239, 2.097524], [10.206961, 4.336295, 2.100617], [4.393371, 4.381691, 2.000107], [7.326992, 1.503454, 2.084407], [2.926414, 2.98779, 4.081267], [3.001449, 5.850881, 4.082037], [5.793497, 2.913825, 4.07922], [8.778437, -0.053084, 4.081498], [8.768527, 2.92468, 4.441743], [2.686326, 1.989192, 14.716188], [10.850295, 3.246172, 14.715649], [4.344153, 4.324686, 14.715418], [6.682198, 2.663608, 14.71337], [9.05571, 0.869907, 15.075893], [4.681378, 2.329391, 12.634258], [4.146825, 6.405272, 12.732562], [9.359488, -1.122446, 12.734768], [8.755216, 2.871808, 12.718558], [11.051153, 1.176186, 12.731675], [9.642631, -3.206745, 10.644724], [9.061322, 0.867369, 10.63689], [2.629792, 2.049537, 10.64482], [10.822828, 3.202255, 10.644629], [4.391299, 4.384423, 10.652558], [8.771243, 2.922401, 8.655191], [2.401467, 4.075605, 8.557774], [4.697404, 2.379983, 8.570891], [4.093133, 6.374237, 8.554681], [9.305796, -1.153481, 8.556887], [10.766295, 3.262599, 6.573261], [4.396911, 4.381885, 6.213555], [6.770423, 2.588183, 6.576078], [9.108468, 0.927105, 6.574031], [2.602325, 2.005619, 6.5738], [4.693566, -0.652319, 17.208182], [10.516734, 5.243432, 16.847706], [7.590505, -0.527765, 17.207951], [1.826484, -0.578354, 17.210229], [7.534852, 5.233551, 17.207412], [6.09978, 0.893754, 19.191038], [9.041949, -2.084303, 19.205041], [6.142929, 6.702741, 19.289341], [9.0783, 3.831817, 19.188831], [9.104147, 6.685722, 19.191925], [5.851414, 2.917528, 0.010574], [7.616285, 5.247906, 21.27878], [4.691691, -0.576242, 21.271041], [8.760929, 5.828033, 0.018408], [5.836336, 0.003885, 0.010669], [7.352841, 4.358038, 2.098411], [4.348474, -1.433931, 2.097524], [4.374321, 1.419974, 2.100617], [7.309692, -1.450949, 2.000107], [4.410671, 7.336095, 2.084407], [8.759055, 5.90411, 4.081267], [5.917769, 0.018241, 4.082037], [11.626137, 5.830146, 4.07922], [5.862116, 5.779556, 4.081498], [2.935887, 0.008359, 4.441743], [8.518966, 4.905513, 14.716188], [5.017655, 0.329852, 14.715649], [7.260473, -1.507954, 14.715418], [9.598518, -3.169032, 14.71337], [6.139389, 6.702547, 15.075893], [10.514018, 5.245711, 12.634258], [7.063145, 0.572632, 12.732562], [6.443167, 4.710195, 12.734768], [2.922576, -0.044512, 12.718558], [5.218513, -1.740134, 12.731675], [6.72631, 2.625896, 10.644724], [6.145001, 6.700009, 10.63689], [8.462433, 4.965857, 10.64482], [4.990188, 0.285934, 10.644629], [7.307619, -1.448218, 10.652558], [2.938603, 0.00608, 8.655191], [5.317788, -1.757035, 8.557774], [10.530045, 5.296304, 8.570891], [7.009453, 0.541597, 8.554681], [6.389475, 4.67916, 8.556887], [4.933654, 0.346279, 6.573261], [7.313232, -1.450756, 6.213555], [3.854103, 8.420824, 6.576078], [6.192147, 6.759746, 6.574031], [8.434966, 4.92194, 6.5738]]}}, {"cell": "Σ5(100) twist boundary with one F", "site": "in place of one Au, 0.4 Å from site 1, with like sites only 2.70 Å apart, 1 neighbour at 2.27 Å and the next at 2.72", "energy_from_the_grain_eV": -0.109, "k_mesh": [4, 4, 2], "energy_eV": -1303991.5076868562, "stress_GPa": [[2.2418, -0.0443, 0.226], [-0.0443, 2.1467, -0.0554], [0.226, -0.0554, 0.7822]], "total_site_moment_bohr_magnetons": 0.0, "start_made_by": "relaxation in the learned potential PET-OMat", "start_angstrom": {"symbols": ["Au", "Au", "Au", "Au", "Au", "Au", "Au", "Au", "Au", "Au", "Au", "Au", "Au", "Au", "Au", "Au", "Au", "Au", "Au", "Au", "Au", "Au", "Au", "Au", "Au", "Au", "Au", "Au", "Au", "Au", "Au", "Au", "Au", "Au", "Au", "Au", "Au", "Au", "Au", "Au", "Au", "Au", "Au", "Au", "Au", "Au", "Au", "F", "Au", "Au", "Au", "Au", "Au", "Au", "Au", "Au", "Au", "Au", "Au", "Au", "Au", "Au", "Au", "Au", "Au", "Au", "Au", "Au", "Au", "Au", "Au", "Au", "Au", "Au", "Au", "Au", "Au", "Au", "Au", "Au", "Au", "Au", "Au", "Au", "Au", "Au", "Au", "Au", "Au", "Au", "Au", "Au", "Au", "Au", "Au", "Au", "Au", "Au", "Au", "Au"], "cell": [[8.748961, -2.91632, 0.0], [2.91632, 8.748961, 0.0], [1.749792, -0.583264, 21.268301]], "positions": [[10.617618, 2.245298, 17.203058], [4.705759, 2.318417, 16.854825], [4.767706, 5.281091, 17.22327], [7.719576, 2.333823, 17.196568], [10.523161, -0.607989, 17.24081], [12.037784, 3.787598, 19.206986], [6.23113, 3.72561, 19.228969], [9.149888, 0.864723, 19.298856], [3.346666, 0.891354, 19.196466], [3.372879, 3.755601, 19.210774], [0.15115, -0.014512, 0.025217], [10.657642, -0.603837, 21.292414], [10.653235, 2.307312, 21.287677], [3.064881, 2.88897, 0.046903], [3.073981, 5.797385, 0.04279], [1.670623, 1.433883, 2.111662], [10.3521, 1.449579, 2.119906], [10.380385, 4.309907, 2.075983], [4.569958, 4.345322, 2.076193], [7.473686, 1.448616, 2.120965], [3.127789, 2.971317, 4.108002], [3.167169, 5.867724, 4.146592], [5.989175, 2.846321, 4.170503], [8.943146, -0.076065, 4.137954], [8.911549, 2.884682, 4.327794], [2.618725, 2.018178, 14.698406], [10.764601, 3.272847, 14.70833], [4.267373, 4.350252, 14.732757], [6.633145, 2.673638, 14.72622], [9.035592, 0.874555, 15.074892], [4.607898, 2.361882, 12.625605], [4.07036, 6.435203, 12.741432], [9.247158, -1.089874, 12.744194], [8.651978, 2.903263, 12.687874], [10.962508, 1.208966, 12.729066], [9.522736, -3.163321, 10.636301], [8.935196, 0.915803, 10.60679], [2.495846, 2.094838, 10.656698], [10.70068, 3.235795, 10.653261], [4.269805, 4.409661, 10.639864], [8.609454, 2.985786, 8.592948], [2.242003, 4.119951, 8.544562], [4.552746, 2.405727, 8.518239], [3.92548, 6.419071, 8.59553], [9.161028, -1.088855, 8.55377], [10.594702, 3.366676, 6.516201], [4.2296, 4.434045, 6.332844], [6.45299, 2.510208, 6.378716], [8.922769, 1.050811, 6.58585], [2.47464, 2.042778, 6.547177], [4.779268, -0.665643, 17.201371], [10.538075, 5.235101, 16.854049], [7.678668, -0.546669, 17.224186], [1.883082, -0.585608, 17.199575], [7.610059, 5.229456, 17.235294], [6.195731, 0.876055, 19.206858], [9.135522, -2.108448, 19.228096], [6.238028, 6.696206, 19.304336], [9.183417, 3.807316, 19.189571], [9.195657, 6.674524, 19.210151], [5.980813, 2.894662, 0.03248], [7.74625, 5.220739, 21.301312], [4.820497, -0.597915, 21.304898], [8.877952, 5.798489, 0.034853], [5.958842, -0.016916, 0.031607], [7.490005, 4.317338, 2.117206], [4.490036, -1.474373, 2.135513], [4.541982, 1.398503, 2.143823], [7.435661, -1.464263, 2.019697], [4.58177, 7.285056, 2.121393], [8.955347, 5.830636, 4.101967], [6.004429, -0.038445, 4.128585], [11.775099, 5.834636, 4.050228], [6.06884, 5.677513, 4.177519], [2.983433, -0.011947, 4.437561], [8.448805, 4.927317, 14.691444], [4.930573, 0.356615, 14.702714], [7.171124, -1.479038, 14.73643], [9.545744, -3.146995, 14.730257], [6.120458, 6.707494, 15.076686], [10.434642, 5.27613, 12.636501], [6.967817, 0.603783, 12.711628], [6.345251, 4.722996, 12.725925], [2.831383, -0.002773, 12.702024], [5.131353, -1.710771, 12.721664], [6.600553, 2.653131, 10.582942], [6.033196, 6.742603, 10.642019], [8.339216, 5.00084, 10.625774], [4.881614, 0.323927, 10.612961], [7.187707, -1.420416, 10.643008], [2.820284, 0.064321, 8.662028], [5.187743, -1.742257, 8.530766], [10.354613, 5.324487, 8.552054], [6.85678, 0.62207, 8.500425], [6.248529, 4.682207, 8.547619], [4.80892, 0.289525, 6.566475], [7.280058, -1.37963, 6.253454], [3.71805, 8.483186, 6.632435], [5.968201, 6.768543, 6.624013], [8.151597, 4.888491, 6.496287]]}, "relaxed_by_dft_angstrom": {"symbols": ["Au", "Au", "Au", "Au", "Au", "Au", "Au", "Au", "Au", "Au", "Au", "Au", "Au", "Au", "Au", "Au", "Au", "Au", "Au", "Au", "Au", "Au", "Au", "Au", "Au", "Au", "Au", "Au", "Au", "Au", "Au", "Au", "Au", "Au", "Au", "Au", "Au", "Au", "Au", "Au", "Au", "Au", "Au", "Au", "Au", "Au", "Au", "F", "Au", "Au", "Au", "Au", "Au", "Au", "Au", "Au", "Au", "Au", "Au", "Au", "Au", "Au", "Au", "Au", "Au", "Au", "Au", "Au", "Au", "Au", "Au", "Au", "Au", "Au", "Au", "Au", "Au", "Au", "Au", "Au", "Au", "Au", "Au", "Au", "Au", "Au", "Au", "Au", "Au", "Au", "Au", "Au", "Au", "Au", "Au", "Au", "Au", "Au", "Au", "Au"], "cell": [[8.748961, -2.91632, 0.0], [2.91632, 8.748961, 0.0], [1.749792, -0.583264, 21.268301]], "positions": [[10.625775, 2.251949, 17.203461], [4.709555, 2.323256, 16.850484], [4.77052, 5.28734, 17.22449], [7.725862, 2.335907, 17.199487], [10.525944, -0.606298, 17.239946], [12.046786, 3.784226, 19.218071], [6.23238, 3.726123, 19.227085], [9.15505, 0.865645, 19.297463], [3.350298, 0.890739, 19.197166], [3.376387, 3.752341, 19.21059], [0.146909, -0.018706, 0.031823], [10.652892, -0.604228, 21.291842], [10.651539, 2.308077, 21.286675], [3.061478, 2.888964, 0.044513], [3.072851, 5.79367, 0.051429], [1.665635, 1.428404, 2.11143], [10.341075, 1.446377, 2.120946], [10.362482, 4.306857, 2.086355], [4.56733, 4.336126, 2.080322], [7.46475, 1.460618, 2.123287], [3.112331, 2.971334, 4.114296], [3.158418, 5.856105, 4.147556], [5.979507, 2.844685, 4.185471], [8.937323, -0.077765, 4.130805], [8.905256, 2.895648, 4.332164], [2.615896, 2.018835, 14.695793], [10.762013, 3.276205, 14.703189], [4.261392, 4.356845, 14.732347], [6.630607, 2.678481, 14.731078], [9.032307, 0.880355, 15.075138], [4.601686, 2.365168, 12.6289], [4.057042, 6.435039, 12.727702], [9.246433, -1.086234, 12.736868], [8.648354, 2.902441, 12.696104], [10.956356, 1.208696, 12.725158], [9.522609, -3.165634, 10.626196], [8.938782, 0.920112, 10.60659], [2.496049, 2.090477, 10.648325], [10.697793, 3.236886, 10.639858], [4.269035, 4.408863, 10.64258], [8.598889, 2.981794, 8.592893], [2.249432, 4.116256, 8.53737], [4.569256, 2.412272, 8.528628], [3.942329, 6.406837, 8.584899], [9.159158, -1.090356, 8.546817], [10.59992, 3.35865, 6.52805], [4.247636, 4.430431, 6.335246], [6.433304, 2.491936, 6.381511], [8.928266, 1.052282, 6.580018], [2.484923, 2.02838, 6.55799], [4.78164, -0.665277, 17.202027], [10.547799, 5.23963, 16.850755], [7.682095, -0.545558, 17.22386], [1.884023, -0.580739, 17.196448], [7.612347, 5.228613, 17.235342], [6.201398, 0.873886, 19.205692], [9.14005, -2.109666, 19.228111], [6.240742, 6.696088, 19.30533], [9.188993, 3.810974, 19.191125], [9.198099, 6.673043, 19.21141], [5.977002, 2.892666, 0.028956], [7.73857, 5.219655, 21.301673], [4.818923, -0.597936, 21.303212], [8.873904, 5.801717, 0.03772], [5.959507, -0.018774, 0.031478], [7.484353, 4.317115, 2.120425], [4.478965, -1.473047, 2.136012], [4.535459, 1.39911, 2.144117], [7.434625, -1.464504, 2.019328], [4.568291, 7.285725, 2.126336], [8.938875, 5.854251, 4.103625], [6.017445, -0.029694, 4.128492], [11.757894, 5.826049, 4.055766], [6.051112, 5.675316, 4.176705], [2.99021, -0.017059, 4.424801], [8.449321, 4.929912, 14.694011], [4.927917, 0.361053, 14.703442], [7.170822, -1.475307, 14.734998], [9.545636, -3.144779, 14.72271], [6.116238, 6.710976, 15.074082], [10.427583, 5.279739, 12.629683], [6.963338, 0.603625, 12.717512], [6.340942, 4.729787, 12.731866], [2.828142, -0.005031, 12.698759], [5.125426, -1.709733, 12.723481], [6.602683, 2.65543, 10.600514], [6.032901, 6.743372, 10.635063], [8.338793, 5.001651, 10.628582], [4.88054, 0.322667, 10.61774], [7.188431, -1.419042, 10.641268], [2.826992, 0.061463, 8.658168], [5.203399, -1.741907, 8.52342], [10.366157, 5.324244, 8.547876], [6.859562, 0.627745, 8.508822], [6.256754, 4.676187, 8.545919], [4.820758, 0.312214, 6.561624], [7.292753, -1.383791, 6.255497], [3.736035, 8.462228, 6.623012], [6.00574, 6.775835, 6.624993], [8.163337, 4.869274, 6.490135]]}}, {"cell": "Σ5(100) twist boundary with one F", "site": "in place of one Au, with the grains slid, 4 neighbours at 2.20–2.72 Å and the next at 3.17", "energy_from_the_grain_eV": -0.106, "k_mesh": [4, 4, 2], "energy_eV": -1303991.5121169647, "stress_GPa": [[1.9799, -0.1255, -0.1166], [-0.1255, 1.7725, 0.1933], [-0.1166, 0.1933, 0.6004]], "total_site_moment_bohr_magnetons": 0.0, "start_made_by": "relaxation in the learned potential PET-OMat", "start_angstrom": {"symbols": ["Au", "Au", "Au", "Au", "Au", "Au", "Au", "Au", "Au", "Au", "Au", "Au", "Au", "Au", "Au", "Au", "Au", "Au", "Au", "Au", "Au", "Au", "Au", "Au", "F", "Au", "Au", "Au", "Au", "Au", "Au", "Au", "Au", "Au", "Au", "Au", "Au", "Au", "Au", "Au", "Au", "Au", "Au", "Au", "Au", "Au", "Au", "Au", "Au", "Au", "Au", "Au", "Au", "Au", "Au", "Au", "Au", "Au", "Au", "Au", "Au", "Au", "Au", "Au", "Au", "Au", "Au", "Au", "Au", "Au", "Au", "Au", "Au", "Au", "Au", "Au", "Au", "Au", "Au", "Au", "Au", "Au", "Au", "Au", "Au", "Au", "Au", "Au", "Au", "Au", "Au", "Au", "Au", "Au", "Au", "Au", "Au", "Au", "Au", "Au"], "cell": [[8.748961, -2.91632, 0.0], [2.91632, 8.748961, 0.0], [1.749792, -0.583264, 21.268301]], "positions": [[10.138379, 2.976682, 17.218151], [4.372069, 2.898193, 17.218576], [4.388818, 5.843641, 16.871437], [7.256582, 3.037821, 17.203316], [10.294243, 0.073015, 17.220596], [11.702352, 4.428237, 19.214986], [5.77018, 4.474437, 19.206201], [8.735617, 1.484877, 19.215105], [2.905557, 1.519032, 19.294638], [2.907665, 4.493619, 19.224627], [-0.313153, 0.67939, -0.000798], [10.196757, 0.097758, 21.32493], [10.196036, 2.989729, 21.341804], [2.607955, 3.599685, 0.010417], [2.572027, 6.494195, 0.04947], [1.154079, 2.211771, 2.090249], [9.865071, 2.157576, 2.238765], [9.8256, 5.039673, 2.123407], [4.005754, 5.048402, 2.105652], [7.002632, 2.154325, 2.100773], [2.600654, 3.567936, 4.392978], [2.608654, 6.55479, 4.096936], [5.66075, 3.753147, 4.06538], [8.316953, 0.581719, 4.122319], [8.148308, 3.103036, 4.920869], [2.9326, 1.463643, 15.067772], [11.157144, 2.533635, 14.737146], [4.764813, 3.816287, 14.717111], [6.99301, 1.937873, 14.724019], [9.301097, 0.298673, 14.722508], [4.937422, 1.685094, 12.756754], [4.418168, 5.786686, 12.626888], [9.726226, -1.847493, 12.728714], [9.116806, 2.364791, 12.731911], [11.408432, 0.485999, 12.76047], [9.968095, -3.881676, 10.614001], [9.419105, 0.237593, 10.713153], [2.970653, 1.370772, 10.655453], [11.136813, 2.580737, 10.610538], [4.70627, 3.711264, 10.664116], [9.085474, 2.352788, 8.476508], [2.673054, 3.443807, 8.67298], [5.000753, 1.56811, 8.637019], [4.523082, 5.771569, 8.509728], [9.69274, -1.87192, 8.59048], [11.249843, 2.49625, 6.567345], [4.686116, 3.599721, 6.566333], [6.906696, 1.695743, 6.499383], [9.486476, 0.255725, 6.572146], [2.983468, 1.410459, 6.599641], [4.297651, 0.066683, 17.206825], [10.196468, 5.810687, 17.214], [7.307603, 0.004436, 16.867287], [1.407344, 0.126682, 17.193442], [7.374701, 5.90076, 17.219214], [5.894549, 1.52168, 19.203431], [8.69147, -1.358328, 19.203766], [5.789977, 7.316621, 19.185071], [8.737932, 4.418946, 19.308813], [8.741906, 7.417499, 19.194174], [5.516917, 3.605182, 0.050367], [7.257957, 5.935583, 21.254792], [4.377254, 0.110363, 21.290852], [8.439314, 6.510326, 0.005089], [5.52769, 0.687119, 0.013912], [6.999577, 5.106159, 2.077415], [4.109351, -0.735283, 2.065412], [4.051571, 2.215475, 2.11234], [6.94871, -0.800338, 2.073798], [4.057823, 7.963489, 1.9826], [8.43573, 6.56879, 4.201224], [5.441338, 0.896344, 4.170749], [11.39375, 6.454555, 4.0544], [5.521571, 6.600755, 4.08613], [2.558152, 0.664752, 4.054363], [8.768733, 4.373767, 15.062906], [5.332127, -0.426584, 14.738489], [7.700955, -2.034584, 14.704203], [9.939151, -3.899553, 14.716171], [6.406788, 6.108255, 14.71276], [10.802719, 4.629796, 12.699695], [7.323494, -0.052698, 12.634569], [6.789577, 3.991252, 12.715102], [3.285829, -0.609047, 12.704526], [5.584483, -2.463755, 12.72212], [7.056114, 1.991445, 10.672215], [6.487762, 6.003525, 10.608948], [8.816735, 4.303474, 10.580341], [5.296662, -0.428119, 10.643013], [7.633921, -2.127206, 10.60509], [3.219, -0.723848, 8.542483], [5.579322, -2.496589, 8.512265], [10.895162, 4.587719, 8.463989], [7.416098, -0.004916, 8.700933], [6.762168, 3.888587, 8.531093], [5.098524, -0.546067, 6.484249], [7.623627, -1.798871, 6.582408], [4.090469, 7.909448, 6.232223], [6.621693, 5.693175, 6.404045], [9.348875, 4.615531, 6.02201]]}, "relaxed_by_dft_angstrom": {"symbols": ["Au", "Au", "Au", "Au", "Au", "Au", "Au", "Au", "Au", "Au", "Au", "Au", "Au", "Au", "Au", "Au", "Au", "Au", "Au", "Au", "Au", "Au", "Au", "Au", "F", "Au", "Au", "Au", "Au", "Au", "Au", "Au", "Au", "Au", "Au", "Au", "Au", "Au", "Au", "Au", "Au", "Au", "Au", "Au", "Au", "Au", "Au", "Au", "Au", "Au", "Au", "Au", "Au", "Au", "Au", "Au", "Au", "Au", "Au", "Au", "Au", "Au", "Au", "Au", "Au", "Au", "Au", "Au", "Au", "Au", "Au", "Au", "Au", "Au", "Au", "Au", "Au", "Au", "Au", "Au", "Au", "Au", "Au", "Au", "Au", "Au", "Au", "Au", "Au", "Au", "Au", "Au", "Au", "Au", "Au", "Au", "Au", "Au", "Au", "Au"], "cell": [[8.748961, -2.91632, 0.0], [2.91632, 8.748961, 0.0], [1.749792, -0.583264, 21.268301]], "positions": [[10.15395, 2.968606, 17.209408], [4.366578, 2.914081, 17.230775], [4.389882, 5.856109, 16.860252], [7.272256, 3.030054, 17.194246], [10.259297, 0.077382, 17.214821], [11.692243, 4.423603, 19.216643], [5.779793, 4.468462, 19.1962], [8.72469, 1.503498, 19.209311], [2.901397, 1.539989, 19.295834], [2.916139, 4.48945, 19.215323], [-0.323987, 0.684467, 0.005016], [10.186468, 0.104755, 21.314566], [10.204855, 2.988244, 21.323066], [2.615987, 3.604341, 0.017288], [2.585578, 6.489581, 0.045909], [1.164138, 2.204223, 2.078126], [9.873321, 2.15644, 2.22611], [9.824709, 5.02508, 2.134224], [4.012565, 5.049064, 2.1142], [7.012206, 2.176445, 2.093022], [2.590393, 3.567843, 4.402838], [2.597297, 6.569125, 4.116515], [5.627031, 3.715825, 4.065304], [8.343881, 0.597304, 4.098517], [8.13094, 3.092708, 4.915085], [2.945221, 1.449194, 15.076996], [11.162322, 2.539826, 14.733047], [4.759472, 3.786266, 14.709924], [7.002163, 1.95521, 14.717671], [9.314636, 0.282547, 14.69392], [4.958042, 1.678331, 12.738958], [4.417063, 5.775634, 12.628248], [9.723968, -1.829236, 12.723976], [9.109232, 2.33522, 12.73125], [11.416041, 0.488174, 12.741745], [9.96294, -3.870773, 10.617596], [9.413154, 0.2388, 10.687093], [2.983349, 1.367303, 10.651918], [11.132425, 2.57902, 10.608647], [4.720041, 3.712116, 10.658227], [9.078104, 2.341655, 8.487337], [2.681861, 3.43771, 8.661511], [5.013791, 1.598617, 8.616773], [4.499092, 5.769955, 8.518004], [9.705569, -1.850327, 8.592363], [11.206018, 2.498515, 6.561849], [4.693793, 3.641743, 6.582771], [6.909893, 1.715142, 6.476774], [9.465295, 0.246743, 6.562264], [3.000039, 1.407867, 6.584793], [4.313015, 0.057878, 17.213506], [10.199196, 5.826865, 17.234716], [7.304165, 0.023685, 16.851888], [1.427833, 0.117132, 17.19685], [7.349519, 5.905889, 17.226191], [5.876957, 1.521352, 19.206228], [8.696281, -1.35662, 19.195857], [5.786757, 7.332563, 19.202142], [8.739619, 4.436193, 19.305982], [8.750306, 7.414767, 19.207121], [5.51596, 3.607306, 0.043454], [7.257317, 5.936193, 21.268201], [4.366339, 0.104793, 21.291897], [8.450162, 6.513797, 0.014116], [5.52564, 0.690259, 0.020652], [7.014573, 5.085265, 2.081115], [4.095657, -0.758164, 2.065623], [4.047887, 2.196107, 2.112326], [6.950024, -0.794525, 2.083747], [4.041452, 7.974848, 2.000511], [8.426858, 6.567751, 4.215735], [5.470394, 0.856302, 4.150345], [11.382436, 6.479426, 4.065751], [5.507696, 6.559447, 4.078987], [2.571561, 0.644374, 4.04444], [8.780915, 4.365966, 15.079272], [5.320902, -0.398401, 14.738786], [7.677486, -2.049797, 14.711314], [9.930751, -3.87548, 14.722379], [6.408889, 6.105923, 14.705745], [10.808541, 4.619327, 12.717201], [7.321252, -0.07066, 12.628043], [6.804347, 4.012052, 12.721237], [3.267731, -0.623696, 12.713782], [5.58582, -2.452257, 12.729146], [7.055898, 1.993932, 10.665634], [6.478224, 6.020213, 10.615681], [8.821814, 4.297098, 10.602242], [5.28267, -0.420287, 10.634003], [7.63679, -2.134173, 10.613329], [3.213372, -0.715509, 8.523172], [5.578665, -2.493745, 8.541824], [10.896557, 4.591126, 8.46558], [7.391052, -0.019925, 8.677733], [6.777993, 3.918704, 8.529076], [5.143051, -0.52895, 6.492045], [7.648869, -1.871926, 6.619773], [4.135976, 7.876842, 6.231645], [6.620864, 5.759712, 6.418564], [9.289027, 4.580987, 6.047372]]}}, {"cell": "Σ5(100) twist boundary with one F", "site": "interstitial, 4 neighbours at 2.31–2.42 Å and the next at 2.93", "energy_from_the_grain_eV": -0.065, "k_mesh": [4, 4, 2], "energy_eV": -1317154.9558670388, "stress_GPa": [[0.5845, -0.047, -0.4228], [-0.047, 0.7104, -0.1228], [-0.4228, -0.1228, -0.615]], "total_site_moment_bohr_magnetons": 0.0, "start_made_by": "relaxation in the learned potential PET-OMat", "start_angstrom": {"symbols": ["Au", "Au", "Au", "Au", "Au", "Au", "Au", "Au", "Au", "Au", "Au", "Au", "Au", "Au", "Au", "Au", "Au", "Au", "Au", "Au", "Au", "Au", "Au", "Au", "Au", "Au", "Au", "Au", "Au", "Au", "Au", "Au", "Au", "Au", "Au", "Au", "Au", "Au", "Au", "Au", "Au", "Au", "Au", "Au", "Au", "Au", "Au", "Au", "Au", "Au", "Au", "Au", "Au", "Au", "Au", "Au", "Au", "Au", "Au", "Au", "Au", "Au", "Au", "Au", "Au", "Au", "Au", "Au", "Au", "Au", "Au", "Au", "Au", "Au", "Au", "Au", "Au", "Au", "Au", "Au", "Au", "Au", "Au", "Au", "Au", "Au", "Au", "Au", "Au", "Au", "Au", "Au", "Au", "Au", "Au", "Au", "Au", "Au", "Au", "Au", "F"], "cell": [[8.748961, -2.91632, 0.0], [2.91632, 8.748961, 0.0], [1.749792, -0.583264, 21.268301]], "positions": [[11.137205, 2.18569, 17.121577], [4.299496, 2.303085, 16.624856], [5.11931, 5.291152, 17.218239], [8.507887, 2.70333, 16.6065], [10.35788, -0.530534, 17.141372], [12.189327, 3.853085, 19.185913], [6.444884, 4.033717, 19.432241], [9.165143, 1.002084, 19.140118], [3.379535, 0.992229, 19.157248], [3.574463, 3.79539, 19.202732], [0.171824, 0.090394, 0.031623], [10.702266, -0.514259, 21.22252], [10.687697, 2.34904, 21.215863], [3.104158, 2.967436, 0.012514], [3.069958, 5.946413, 0.066409], [1.657686, 1.500813, 2.104361], [10.327275, 1.516511, 2.087925], [10.340497, 4.35167, 2.116676], [4.519442, 4.420663, 2.006246], [7.48136, 1.512455, 2.081605], [3.055438, 2.998655, 4.078365], [3.115462, 5.894686, 4.125604], [5.904176, 2.950138, 4.044341], [8.920983, -0.030649, 4.082654], [8.809766, 2.898827, 4.422027], [2.463343, 1.88162, 14.602012], [10.53824, 3.193576, 14.668454], [4.164202, 4.386849, 14.76625], [6.490738, 2.527574, 14.641172], [8.817956, 0.60375, 14.846826], [4.496463, 2.275221, 12.614147], [3.903496, 6.334606, 12.718597], [9.164976, -1.262509, 12.67236], [8.556277, 2.791086, 12.625962], [10.888392, 1.096458, 12.71446], [9.485881, -3.291672, 10.603324], [8.91229, 0.786421, 10.608231], [2.480939, 1.972411, 10.621851], [10.653511, 3.140985, 10.627096], [4.217689, 4.313153, 10.618493], [8.654078, 2.875785, 8.634833], [2.277601, 4.004296, 8.544742], [4.556915, 2.311734, 8.532901], [3.952039, 6.310082, 8.555198], [9.203023, -1.224243, 8.537572], [10.677911, 3.19179, 6.548973], [4.367342, 4.33951, 6.222574], [6.668253, 2.504201, 6.577282], [8.99173, 0.891333, 6.598848], [2.484611, 1.962047, 6.513859], [4.80844, -0.508695, 17.236648], [10.722487, 5.183601, 16.960015], [7.606885, -0.487382, 17.219762], [1.947197, -0.486935, 17.125467], [7.897338, 5.42994, 17.248111], [6.279177, 0.804445, 19.398479], [9.190988, -2.023544, 19.216173], [6.326023, 6.853363, 19.305], [9.318177, 3.822734, 19.13971], [9.271122, 6.710436, 19.301426], [6.056774, 2.96173, 0.002807], [7.851507, 5.335868, 21.412738], [4.813848, -0.539165, 21.369146], [8.956144, 5.824637, 0.035709], [6.061224, 0.024055, 0.050199], [7.516852, 4.366668, 2.109395], [4.510891, -1.372875, 2.175318], [4.531992, 1.466651, 2.084688], [7.44316, -1.41282, 2.019569], [4.538076, 7.375848, 2.140472], [8.888597, 5.900763, 4.101852], [6.041838, 0.067031, 4.128498], [11.723667, 5.889259, 4.066826], [5.99599, 5.771851, 4.086237], [2.975243, -0.010116, 4.43631], [8.183619, 4.811207, 14.625105], [4.837095, 0.241008, 14.6413], [7.005893, -1.677166, 14.843558], [9.436488, -3.294673, 14.699513], [6.041982, 6.706827, 14.994792], [10.322665, 5.191186, 12.638354], [6.874857, 0.450868, 12.674363], [6.179329, 4.626653, 12.669682], [2.749896, -0.155512, 12.653622], [5.066084, -1.848797, 12.696505], [6.555973, 2.544244, 10.591093], [5.978477, 6.62286, 10.6041], [8.28695, 4.888355, 10.621608], [4.843255, 0.206329, 10.633067], [7.162191, -1.542032, 10.613382], [2.839461, -0.040645, 8.634303], [5.192668, -1.835207, 8.550506], [10.389396, 5.233025, 8.52795], [6.880126, 0.466181, 8.550693], [6.260625, 4.608571, 8.524609], [4.850663, 0.268036, 6.551816], [7.292152, -1.485562, 6.23349], [3.763621, 8.345913, 6.587386], [6.075116, 6.719762, 6.593357], [8.305372, 4.865054, 6.526078], [6.41002, 2.416937, 17.608636]]}, "relaxed_by_dft_angstrom": {"symbols": ["Au", "Au", "Au", "Au", "Au", "Au", "Au", "Au", "Au", "Au", "Au", "Au", "Au", "Au", "Au", "Au", "Au", "Au", "Au", "Au", "Au", "Au", "Au", "Au", "Au", "Au", "Au", "Au", "Au", "Au", "Au", "Au", "Au", "Au", "Au", "Au", "Au", "Au", "Au", "Au", "Au", "Au", "Au", "Au", "Au", "Au", "Au", "Au", "Au", "Au", "Au", "Au", "Au", "Au", "Au", "Au", "Au", "Au", "Au", "Au", "Au", "Au", "Au", "Au", "Au", "Au", "Au", "Au", "Au", "Au", "Au", "Au", "Au", "Au", "Au", "Au", "Au", "Au", "Au", "Au", "Au", "Au", "Au", "Au", "Au", "Au", "Au", "Au", "Au", "Au", "Au", "Au", "Au", "Au", "Au", "Au", "Au", "Au", "Au", "Au", "F"], "cell": [[8.748961, -2.91632, 0.0], [2.91632, 8.748961, 0.0], [1.749792, -0.583264, 21.268301]], "positions": [[11.127297, 2.190202, 17.140387], [4.311569, 2.287492, 16.642046], [5.100015, 5.294142, 17.216469], [8.529166, 2.694193, 16.60248], [10.365398, -0.531032, 17.149875], [12.175023, 3.856351, 19.189599], [6.41699, 3.991128, 19.419789], [9.180138, 0.99955, 19.161597], [3.380865, 0.988732, 19.156664], [3.547751, 3.789669, 19.218351], [0.174499, 0.081013, 0.026581], [10.688067, -0.512486, 21.23641], [10.683499, 2.361227, 21.232493], [3.096771, 2.960075, 0.021803], [3.071822, 5.937605, 0.061946], [1.654836, 1.503167, 2.094416], [10.32846, 1.518824, 2.096139], [10.342689, 4.357244, 2.106709], [4.522036, 4.418482, 2.005209], [7.481819, 1.528992, 2.105403], [3.054035, 2.996749, 4.080031], [3.115312, 5.892957, 4.12024], [5.90085, 2.960539, 4.057038], [8.924166, -0.036351, 4.085071], [8.818656, 2.90509, 4.417373], [2.472421, 1.867494, 14.615524], [10.570259, 3.209708, 14.682307], [4.165355, 4.370841, 14.772334], [6.48797, 2.541214, 14.647778], [8.822576, 0.600491, 14.834019], [4.498622, 2.279172, 12.625603], [3.919685, 6.331999, 12.71677], [9.172748, -1.258128, 12.670784], [8.567908, 2.79114, 12.639739], [10.89025, 1.102688, 12.726009], [9.476905, -3.293624, 10.599352], [8.912017, 0.786285, 10.611917], [2.47945, 1.976593, 10.624259], [10.65869, 3.137535, 10.625193], [4.223831, 4.311542, 10.626218], [8.642648, 2.870613, 8.639109], [2.268281, 4.004213, 8.550317], [4.550577, 2.31199, 8.535463], [3.955263, 6.300407, 8.551629], [9.191419, -1.22728, 8.535278], [10.677013, 3.184702, 6.552136], [4.365195, 4.335951, 6.223874], [6.665476, 2.495302, 6.580794], [8.989113, 0.888722, 6.598848], [2.477596, 1.957785, 6.517251], [4.830746, -0.533735, 17.232491], [10.713139, 5.203379, 16.962415], [7.627597, -0.459269, 17.210388], [1.966685, -0.496327, 17.120004], [7.855631, 5.410865, 17.249263], [6.277006, 0.821276, 19.38201], [9.196743, -2.028946, 19.211549], [6.321594, 6.838884, 19.295162], [9.302358, 3.834878, 19.146971], [9.279298, 6.719058, 19.275358], [6.048373, 2.956894, 0.011006], [7.839736, 5.333125, 21.382853], [4.818242, -0.539341, 21.349002], [8.949546, 5.845079, 0.032266], [6.055044, 0.038329, 0.048167], [7.512328, 4.375853, 2.103449], [4.51507, -1.374632, 2.155506], [4.528902, 1.462236, 2.100758], [7.446362, -1.403932, 2.017075], [4.54738, 7.380992, 2.13531], [8.88691, 5.906688, 4.093759], [6.046314, 0.071057, 4.136154], [11.722082, 5.883498, 4.058574], [5.994, 5.781503, 4.076502], [2.983726, -0.005297, 4.42677], [8.218066, 4.814576, 14.638063], [4.846865, 0.238872, 14.646095], [7.016394, -1.673743, 14.835767], [9.436297, -3.282691, 14.697002], [6.030199, 6.694628, 14.966955], [10.32959, 5.1882, 12.632591], [6.879363, 0.4581, 12.676584], [6.204654, 4.63126, 12.682508], [2.753646, -0.149232, 12.649589], [5.072067, -1.840337, 12.691237], [6.554599, 2.549333, 10.606467], [5.980143, 6.622056, 10.608726], [8.295241, 4.889474, 10.618905], [4.836806, 0.21652, 10.629411], [7.156741, -1.540837, 10.614916], [2.819119, -0.04494, 8.635758], [5.181457, -1.831848, 8.550922], [10.382708, 5.228778, 8.519448], [6.875087, 0.465024, 8.559582], [6.260527, 4.604257, 8.52921], [4.842484, 0.2665, 6.559359], [7.286181, -1.495152, 6.235638], [3.758871, 8.336273, 6.577699], [6.073895, 6.71697, 6.589263], [8.302106, 4.862677, 6.521343], [6.417708, 2.421107, 17.572543]]}}, {"cell": "Σ5(100) twist boundary with one F", "site": "in place of one Au, 0.1 Å from site 3, 12 neighbours at 2.67–3.05 Å and the next at 3.92", "energy_from_the_grain_eV": 0.038, "k_mesh": [4, 4, 2], "energy_eV": -1303991.3655582718, "stress_GPa": [[2.3141, -0.0259, -0.0958], [-0.0259, 2.213, -0.0419], [-0.0958, -0.0419, 0.6592]], "total_site_moment_bohr_magnetons": 0.0, "start_made_by": "relaxation in the learned potential PET-OMat", "start_angstrom": {"symbols": ["Au", "Au", "Au", "Au", "Au", "Au", "Au", "Au", "Au", "Au", "Au", "Au", "Au", "Au", "Au", "Au", "Au", "Au", "Au", "Au", "Au", "Au", "Au", "Au", "Au", "Au", "Au", "Au", "Au", "Au", "Au", "Au", "Au", "Au", "Au", "Au", "Au", "Au", "Au", "Au", "Au", "Au", "Au", "Au", "Au", "Au", "Au", "Au", "Au", "Au", "Au", "Au", "Au", "Au", "Au", "Au", "Au", "Au", "Au", "Au", "Au", "Au", "Au", "Au", "Au", "Au", "Au", "Au", "Au", "F", "Au", "Au", "Au", "Au", "Au", "Au", "Au", "Au", "Au", "Au", "Au", "Au", "Au", "Au", "Au", "Au", "Au", "Au", "Au", "Au", "Au", "Au", "Au", "Au", "Au", "Au", "Au", "Au", "Au", "Au"], "cell": [[8.748961, -2.91632, 0.0], [2.91632, 8.748961, 0.0], [1.749792, -0.583264, 21.268301]], "positions": [[10.517976, 2.226078, 17.214683], [4.670794, 2.320243, 16.865358], [4.653564, 5.269662, 17.229837], [7.64727, 2.321846, 17.230098], [10.408546, -0.65262, 17.208368], [11.915033, 3.764572, 19.230251], [6.104597, 3.732412, 19.234824], [9.034439, 0.833746, 19.310048], [3.192045, 0.865165, 19.226449], [3.239787, 3.7074, 19.19331], [-0.01073, -0.067307, 0.053381], [10.495286, -0.639023, 21.304355], [10.497414, 2.303376, 21.279086], [2.884434, 2.867916, 0.047988], [2.900645, 5.801628, 0.047771], [1.476119, 1.331591, 2.129946], [10.158089, 1.460756, 2.09528], [10.168216, 4.311592, 2.100025], [4.366952, 4.362397, 2.004867], [7.300252, 1.476181, 2.090729], [2.887698, 2.968113, 4.059985], [2.999249, 5.832844, 4.022569], [5.75761, 2.880686, 4.080946], [8.750762, -0.097553, 4.0814], [8.774149, 2.929188, 4.41042], [2.707033, 2.023041, 14.725537], [10.871439, 3.26653, 14.739426], [4.367415, 4.344528, 14.710853], [6.701397, 2.691005, 14.725123], [9.057512, 0.878096, 15.089626], [4.709386, 2.353464, 12.636575], [4.173224, 6.438296, 12.740833], [9.392287, -1.091388, 12.735456], [8.783141, 2.901178, 12.726374], [11.078324, 1.212731, 12.729995], [9.681762, -3.167579, 10.64826], [9.097196, 0.907129, 10.637628], [2.66787, 2.092843, 10.636801], [10.863006, 3.240568, 10.637706], [4.427452, 4.423409, 10.649931], [8.822734, 2.95633, 8.636298], [2.439087, 4.134894, 8.539546], [4.745523, 2.432088, 8.566], [4.139722, 6.41948, 8.537725], [9.345565, -1.102676, 8.553297], [10.820004, 3.331391, 6.527913], [4.402564, 4.412725, 6.194622], [6.819758, 2.643867, 6.559346], [9.159613, 0.969072, 6.535224], [2.654949, 2.051635, 6.588128], [4.65185, -0.660327, 17.218425], [10.501295, 5.241787, 16.864997], [7.543471, -0.531779, 17.222359], [1.784425, -0.62662, 17.235736], [7.513478, 5.211564, 17.211638], [6.060196, 0.88856, 19.19642], [8.989973, -2.112928, 19.212984], [6.114292, 6.669527, 19.318829], [9.076024, 3.807717, 19.182326], [9.059652, 6.671635, 19.212749], [5.818062, 2.884672, 0.016832], [7.57372, 5.223135, 21.29204], [4.642471, -0.615306, 21.292621], [8.719338, 5.807501, 0.036247], [5.79119, -0.02766, 0.039233], [7.2705, 4.343293, 2.091088], [4.240988, -1.473717, 2.101138], [4.317577, 1.360332, 2.113406], [7.305198, -1.5078, 2.014695], [4.397388, 7.380237, 2.128075], [8.708757, 5.883597, 4.053287], [5.882396, -0.026364, 4.058154], [11.574799, 5.759604, 4.10722], [5.823121, 5.771063, 4.095082], [2.935657, 0.024669, 4.454772], [8.537562, 4.937041, 14.723107], [5.041594, 0.347499, 14.73502], [7.28855, -1.490609, 14.712521], [9.621722, -3.138425, 14.723184], [6.13954, 6.710395, 15.087511], [10.540961, 5.266253, 12.638148], [7.089988, 0.604276, 12.740768], [6.473832, 4.738413, 12.73515], [2.953685, -0.012949, 12.72644], [5.246568, -1.707666, 12.731473], [6.765754, 2.667203, 10.640136], [6.180735, 6.736405, 10.638283], [8.500943, 4.999853, 10.638163], [5.029612, 0.325544, 10.642919], [7.344815, -1.413751, 10.653785], [2.981035, 0.042026, 8.655446], [5.35963, -1.709695, 8.554434], [10.581175, 5.33489, 8.568406], [7.061924, 0.592509, 8.552525], [6.430897, 4.729761, 8.54962], [4.990657, 0.406553, 6.574804], [7.310661, -1.414145, 6.225869], [3.902342, 8.485621, 6.5691], [6.24655, 6.805708, 6.551321], [8.485622, 4.959131, 6.579654]]}, "relaxed_by_dft_angstrom": {"symbols": ["Au", "Au", "Au", "Au", "Au", "Au", "Au", "Au", "Au", "Au", "Au", "Au", "Au", "Au", "Au", "Au", "Au", "Au", "Au", "Au", "Au", "Au", "Au", "Au", "Au", "Au", "Au", "Au", "Au", "Au", "Au", "Au", "Au", "Au", "Au", "Au", "Au", "Au", "Au", "Au", "Au", "Au", "Au", "Au", "Au", "Au", "Au", "Au", "Au", "Au", "Au", "Au", "Au", "Au", "Au", "Au", "Au", "Au", "Au", "Au", "Au", "Au", "Au", "Au", "Au", "Au", "Au", "Au", "Au", "F", "Au", "Au", "Au", "Au", "Au", "Au", "Au", "Au", "Au", "Au", "Au", "Au", "Au", "Au", "Au", "Au", "Au", "Au", "Au", "Au", "Au", "Au", "Au", "Au", "Au", "Au", "Au", "Au", "Au", "Au"], "cell": [[8.748961, -2.91632, 0.0], [2.91632, 8.748961, 0.0], [1.749792, -0.583264, 21.268301]], "positions": [[10.512835, 2.236836, 17.217194], [4.672897, 2.320357, 16.861641], [4.649323, 5.279299, 17.230833], [7.639202, 2.315644, 17.234252], [10.422394, -0.645146, 17.210112], [11.910154, 3.771442, 19.227905], [6.097617, 3.729531, 19.233772], [9.033328, 0.832059, 19.311277], [3.203991, 0.871628, 19.221605], [3.236782, 3.716797, 19.197345], [-0.007078, -0.061038, 0.051249], [10.500478, -0.637413, 21.303125], [10.494081, 2.305614, 21.279033], [2.88837, 2.872828, 0.052407], [2.90287, 5.812828, 0.053222], [1.485165, 1.333491, 2.12844], [10.159816, 1.462141, 2.096312], [10.173009, 4.305346, 2.096307], [4.372156, 4.372446, 2.001194], [7.300688, 1.476056, 2.08993], [2.897981, 2.973112, 4.057007], [3.010634, 5.842626, 4.018965], [5.763428, 2.882707, 4.079039], [8.760446, -0.096996, 4.079001], [8.773166, 2.923195, 4.413983], [2.708383, 2.024606, 14.720821], [10.873902, 3.266579, 14.736952], [4.371221, 4.34585, 14.713894], [6.705372, 2.694003, 14.725995], [9.059291, 0.88025, 15.093387], [4.715446, 2.357804, 12.633698], [4.17456, 6.436838, 12.740802], [9.389266, -1.089716, 12.734201], [8.785175, 2.904853, 12.728163], [11.079992, 1.211162, 12.732262], [9.681212, -3.169333, 10.645617], [9.096159, 0.907326, 10.640189], [2.668206, 2.090715, 10.637993], [10.861565, 3.241002, 10.640351], [4.425545, 4.422946, 10.647491], [8.821281, 2.955919, 8.638308], [2.433708, 4.12858, 8.543256], [4.738465, 2.429325, 8.559854], [4.13393, 6.415991, 8.536295], [9.344106, -1.110571, 8.558746], [10.816044, 3.316205, 6.526508], [4.408743, 4.40325, 6.197407], [6.817386, 2.631001, 6.561367], [9.149482, 0.959825, 6.544285], [2.643227, 2.044903, 6.57974], [4.662752, -0.667049, 17.217397], [10.50536, 5.242455, 16.862156], [7.554556, -0.541798, 17.227298], [1.796352, -0.617949, 17.233993], [7.509928, 5.207241, 17.214691], [6.064895, 0.879575, 19.20176], [8.995657, -2.113083, 19.211305], [6.110064, 6.671766, 19.317419], [9.066577, 3.805703, 19.18879], [9.057949, 6.664837, 19.216391], [5.814884, 2.884466, 0.019728], [7.563843, 5.23129, 21.299862], [4.636814, -0.617674, 21.293094], [8.717405, 5.807417, 0.038638], [5.791636, -0.033564, 0.042103], [7.27615, 4.346853, 2.087721], [4.230057, -1.466928, 2.101212], [4.323411, 1.361402, 2.113507], [7.3032, -1.507268, 2.010306], [4.392382, 7.415224, 2.168213], [8.705569, 5.884687, 4.05015], [5.893414, -0.026303, 4.059004], [11.571688, 5.764189, 4.096083], [5.818087, 5.775335, 4.082784], [2.937379, 0.020708, 4.454503], [8.539567, 4.939354, 14.724079], [5.036088, 0.346958, 14.730585], [7.284342, -1.48605, 14.714225], [9.623237, -3.134858, 14.724392], [6.141448, 6.712507, 15.088064], [10.546179, 5.270961, 12.638775], [7.090083, 0.60729, 12.74097], [6.474809, 4.741022, 12.734562], [2.952496, -0.010808, 12.723821], [5.248236, -1.706983, 12.72786], [6.765609, 2.668176, 10.637092], [6.177878, 6.737108, 10.635715], [8.500754, 4.999066, 10.639284], [5.025889, 0.325813, 10.63964], [7.341445, -1.415021, 10.652553], [2.977196, 0.038566, 8.649043], [5.354516, -1.717099, 8.553589], [10.577424, 5.331864, 8.563594], [7.056538, 0.586234, 8.556893], [6.427678, 4.725049, 8.549076], [4.985314, 0.398088, 6.571662], [7.314272, -1.4199, 6.228277], [3.897119, 8.473176, 6.561686], [6.245134, 6.795223, 6.54846], [8.481671, 4.949805, 6.573603]]}}], "run_times": ["r²SCAN equation of state in the DFT code (1 atoms): 14 s on 16 vCPUs (Intel Xeon).", "vibrations with the learned potential PET-OMat (108 atoms): 68 s on 16 vCPUs (Intel Xeon).", "search for sites, and vibrations, with the learned potential PET-OMat, 4 runs (96 to 108 atoms): 138 to 457 s each on 16 vCPUs (AMD EPYC).", "r²SCAN relaxation, 8 runs (96 to 108 atoms): 140 to 378 s each on 16 vCPUs (AMD EPYC, Intel Xeon).", "search for the boundary's structure with the learned potential PET-OMat, 3 runs (96 to 100 atoms): 54 to 71 s each on 16 vCPUs (AMD EPYC, Intel Xeon).", "r²SCAN relaxation, 8 runs (96 to 101 atoms): 173 to 445 s each on 60 vCPUs (AMD EPYC, Intel Xeon)."]}